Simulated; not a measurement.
{"material": "Mo in Cu at 750 K", "family": "solutes at the grain boundaries of a chip's metals", "design": {"metal": "Cu", "solute": "Mo", "kelvin": 750}, "subject": "A solute's segregation to high-angle grain boundaries of a metal", "method": "The DFT code: r²SCAN with PAW at 420 eV and Gaussian smearing of 0.2 eV, extrapolated to none, with spin where the host is Ni, and a starting spin on solutes that may keep one. One solute lies in a cube of 108 atoms, or at one of three high-angle boundaries in a periodic bicrystal of 88 to 100. The learned potential PET-OMat (or PET-MAD, for O and F in Ni) picks up to four sites at each, and DFT relaxes them. The boundaries' widths, the harmonic vibrations and the thermal expansion come from such a potential. White and Coghlan's isotherm combines the sites. Each energy is corrected, from DFT's stress, for the strain that the cell would release if the grain could swell or the boundary widen. The boundary's stiffness is the potential's.", "check_against_measurements": {"summary": "Fourteen pairs, eleven in Cu or Ni and one each in Al, Pt and Nb, were compared with tracer diffusion, Auger spectra, microanalysis and boundary energies (among them Divinski and co-workers' on Ag, Bi, Ge and Ni in Cu), whose methods can differ by 0.3 eV, and by 0.9 for Fe in Cu. The change between two solutes, which was tested only in Cu and Ni, was 0.28 eV off, against 0.46 for predicting no change (in Cu alone, 0.27 against 0.34), with 17 of 18 large changes in the right direction, and our values were on average 0.2 eV too strong, and up to 0.5, or 0.7 for Co in Nb, a metal that isn't offered because one of our boundaries in it is unsound. The measured values were about 0.6 of ours, so the error grows with the strength, and none stronger than −1.1 eV was checked outside Fe. In Fe, which isn't offered, ten pairs did worse than predicting no change (0.55 against 0.35). Six more pairs, whose measurements are probably only bounds, came out 0.2 to 0.7 eV stronger than those, and nothing checks a solute in Ag, the deepest site or the added volume. The clean boundaries' energies, which the reports print, failed a check against hot metals (0.92 J/m² in Cu, against 0.63).", "properties": {"free energy of segregation to the boundaries": {"bar": "missed, with an error in a change of 0.28 eV on the fourteen pairs that we picked after seeing the measurements and before calculating, which is just at the bar and beats the 0.46 of predicting no change, and of 0.47 eV, with 12 of 18 large changes in the right direction, under the rules as first written, where predicting no change gives 0.39", "least_change_taken_as_resolved": "0.55 eV"}}, "failed": {"a clean boundary's energy": "an error in a change of 0.60 in the logarithm, against a bar of 0.30 and 0.50 for predicting no change"}}, "limits": "Three ordered boundaries stand for a polycrystal's. The sites fill independently, so solutes neither attract nor repel one another, beyond their own images 7 to 10 Å away. Whether the solute would dissolve or precipitate isn't tested. A site is set aside if the boundary rebuilds around it and stays so without the solute. In the small cell one grain can slide about 1 Å towards a solute. Such sites are kept, and their number is rough. A solute with no preference comes out near −0.05 eV, since the sites that are counted can make several monolayers. A solute with spin starts from one state in each cell, and no lower one is sought. In test cells of non-magnetic metals, of which only Cu's had a grain boundary, other starts lowered none by more than 0.13 eV, except Co in Au (0.7 eV).", "values": [{"property": "volume that one dissolved atom adds", "value": 5.629, "unit": "Å³"}, {"property": "free energy of segregation to the boundaries", "value": -0.431, "unit": "eV"}, {"property": "segregation energy at the deepest site that was calculated", "value": -0.563, "unit": "eV"}], "free_energy_of_segregation_eV_by_kelvin": {"400": -0.468, "500": -0.455, "600": -0.444, "700": -0.434, "800": -0.427, "900": -0.422}, "report": "Cu is fcc here, with a = 3.577 Å and a bulk modulus of 163 GPa.\nIn the grain, Mo (in place of one Cu, 12 neighbours at 2.57 Å and the next at 3.58) changes the volume by +5.63 Å³, or +49% of one Cu atom's. The learned potential PET-OMat relaxed that cell, and r²SCAN relaxed it further.\nThe energy to move one Mo from the grain to each site, without vibrations, so that a negative one attracts it. The learned potential PET-OMat picked and first relaxed these sites, and r²SCAN in the DFT code relaxed them further wherever its forces asked for that. A site's number names a place in that clean boundary, and is the same for every solute in this metal. Its count can take in other sites that are nearly alike.\n  Σ5(210) tilt, clean 1.04 J/m² at 0 K:\n    -0.56 eV, counted as 7.0 sites/nm² (in place of one Cu, 0.0 Å from site 3, 12 neighbours at 2.63–2.72 Å and the next at 3.48, +0.8 µB)\n    -0.51 eV, counted as 7.0 sites/nm² (in place of one Cu, 0.4 Å from site 2, 15 neighbours at 2.52–3.16 Å and the next at 3.58, +0.7 µB)\n    -0.50 eV, counted as 7.0 sites/nm² (in place of one Cu, 0.3 Å from site 2, 11 neighbours at 2.52–2.80 Å and the next at 3.11)\n  Σ9(221) tilt, clean 0.86 J/m² at 0 K:\n    -0.17 eV, counted as 10.4 sites/nm² (in place of one Cu, 0.3 Å from site 3, with like sites only 2.53 Å apart, 11 neighbours at 2.41–2.75 Å and the next at 3.19, +0.5 µB)\n    -0.10 eV, counted as 10.4 sites/nm² (in place of one Cu, 0.1 Å from site 11, with like sites only 2.51 Å apart, 12 neighbours at 2.55–2.62 Å and the next at 3.47)\n    -0.09 eV, counted as 10.4 sites/nm² (in place of one Cu, 0.1 Å from site 5, with like sites only 2.53 Å apart, 12 neighbours at 2.54–2.91 Å and the next at 3.31, +0.9 µB)\n  Σ5(100) twist, clean 0.87 J/m² at 0 K:\n    -0.42 eV, counted as 6.3 sites/nm² (in place of one Cu, 0.0 Å from site 2, 12 neighbours at 2.64–2.68 Å and the next at 3.49, +0.9 µB)\n    -0.26 eV, counted as 25.0 sites/nm² (in place of one Cu, 0.1 Å from site 3, with like sites only 2.49 Å apart, 12 neighbours at 2.53–2.65 Å and the next at 3.49)\n    -0.16 eV, counted as 6.3 sites/nm² (in place of one Cu, 0.0 Å from site 4, 12 neighbours at 2.57–2.59 Å and the next at 3.50)\nTo the three boundaries together, at 750 K and a quarter of a monolayer, the free energy of segregation is -0.43 eV. It would be -0.44 without the vibrations and thermal expansion, which are the learned potential's, on the structures that it relaxed.", "cells": [{"cell": "clean grain", "dft_version": "0.2.0", "k_mesh": [6, 6, 6], "energy_eV": -716173.368090774, "stress_GPa": [[-0.0239, 0.0, -0.0], [0.0, -0.0239, -0.0], [-0.0, -0.0, -0.0239]], "total_site_moment_bohr_magnetons": 0.0, "start_made_by": "the ideal lattice", "start_angstrom": {"symbols": ["Cu", "Cu", "Cu", "Cu", "Cu", "Cu", "Cu", "Cu", "Cu", "Cu", "Cu", "Cu", "Cu", "Cu", "Cu", "Cu", "Cu", "Cu", "Cu", "Cu", "Cu", "Cu", "Cu", "Cu", "Cu", "Cu", "Cu", "Cu", "Cu", "Cu", "Cu", "Cu", "Cu", "Cu", "Cu", "Cu", "Cu", "Cu", "Cu", "Cu", "Cu", "Cu", "Cu", "Cu", "Cu", "Cu", "Cu", "Cu", "Cu", "Cu", "Cu", "Cu", "Cu", "Cu", "Cu", "Cu", "Cu", "Cu", "Cu", "Cu", "Cu", "Cu", "Cu", "Cu", "Cu", "Cu", "Cu", "Cu", "Cu", "Cu", "Cu", "Cu", "Cu", "Cu", "Cu", "Cu", "Cu", "Cu", "Cu", "Cu", "Cu", "Cu", "Cu", "Cu", "Cu", "Cu", "Cu", "Cu", "Cu", "Cu", "Cu", "Cu", "Cu", "Cu", "Cu", "Cu", "Cu", "Cu", "Cu", "Cu", "Cu", "Cu", "Cu", "Cu", "Cu", "Cu", "Cu", "Cu"], "cell": [[10.7304, 0.0, 0.0], [0.0, 10.7304, 0.0], [0.0, 0.0, 10.7304]], "positions": [[0.0, 0.0, 0.0], [0.0, 1.7884, 1.7884], [1.7884, 0.0, 1.7884], [1.7884, 1.7884, 0.0], [0.0, 0.0, 3.5768], [0.0, 1.7884, 5.3652], [1.7884, 0.0, 5.3652], [1.7884, 1.7884, 3.5768], [0.0, 0.0, 7.1536], [0.0, 1.7884, 8.942], [1.7884, 0.0, 8.942], [1.7884, 1.7884, 7.1536], [0.0, 3.5768, 0.0], [0.0, 5.3652, 1.7884], [1.7884, 3.5768, 1.7884], [1.7884, 5.3652, 0.0], [0.0, 3.5768, 3.5768], [0.0, 5.3652, 5.3652], [1.7884, 3.5768, 5.3652], [1.7884, 5.3652, 3.5768], [0.0, 3.5768, 7.1536], [0.0, 5.3652, 8.942], [1.7884, 3.5768, 8.942], [1.7884, 5.3652, 7.1536], [0.0, 7.1536, 0.0], [0.0, 8.942, 1.7884], [1.7884, 7.1536, 1.7884], [1.7884, 8.942, 0.0], [0.0, 7.1536, 3.5768], [0.0, 8.942, 5.3652], [1.7884, 7.1536, 5.3652], [1.7884, 8.942, 3.5768], [0.0, 7.1536, 7.1536], [0.0, 8.942, 8.942], [1.7884, 7.1536, 8.942], [1.7884, 8.942, 7.1536], [3.5768, 0.0, 0.0], [3.5768, 1.7884, 1.7884], [5.3652, 0.0, 1.7884], [5.3652, 1.7884, 0.0], [3.5768, 0.0, 3.5768], [3.5768, 1.7884, 5.3652], [5.3652, 0.0, 5.3652], [5.3652, 1.7884, 3.5768], [3.5768, 0.0, 7.1536], [3.5768, 1.7884, 8.942], [5.3652, 0.0, 8.942], [5.3652, 1.7884, 7.1536], [3.5768, 3.5768, 0.0], [3.5768, 5.3652, 1.7884], [5.3652, 3.5768, 1.7884], [5.3652, 5.3652, 0.0], [3.5768, 3.5768, 3.5768], [3.5768, 5.3652, 5.3652], [5.3652, 3.5768, 5.3652], [5.3652, 5.3652, 3.5768], [3.5768, 3.5768, 7.1536], [3.5768, 5.3652, 8.942], [5.3652, 3.5768, 8.942], [5.3652, 5.3652, 7.1536], [3.5768, 7.1536, 0.0], [3.5768, 8.942, 1.7884], [5.3652, 7.1536, 1.7884], [5.3652, 8.942, 0.0], [3.5768, 7.1536, 3.5768], [3.5768, 8.942, 5.3652], [5.3652, 7.1536, 5.3652], [5.3652, 8.942, 3.5768], [3.5768, 7.1536, 7.1536], [3.5768, 8.942, 8.942], [5.3652, 7.1536, 8.942], [5.3652, 8.942, 7.1536], [7.1536, 0.0, 0.0], [7.1536, 1.7884, 1.7884], [8.942, 0.0, 1.7884], [8.942, 1.7884, 0.0], [7.1536, 0.0, 3.5768], [7.1536, 1.7884, 5.3652], [8.942, 0.0, 5.3652], [8.942, 1.7884, 3.5768], [7.1536, 0.0, 7.1536], [7.1536, 1.7884, 8.942], [8.942, 0.0, 8.942], [8.942, 1.7884, 7.1536], [7.1536, 3.5768, 0.0], [7.1536, 5.3652, 1.7884], [8.942, 3.5768, 1.7884], [8.942, 5.3652, 0.0], [7.1536, 3.5768, 3.5768], [7.1536, 5.3652, 5.3652], [8.942, 3.5768, 5.3652], [8.942, 5.3652, 3.5768], [7.1536, 3.5768, 7.1536], [7.1536, 5.3652, 8.942], [8.942, 3.5768, 8.942], [8.942, 5.3652, 7.1536], [7.1536, 7.1536, 0.0], [7.1536, 8.942, 1.7884], [8.942, 7.1536, 1.7884], [8.942, 8.942, 0.0], [7.1536, 7.1536, 3.5768], [7.1536, 8.942, 5.3652], [8.942, 7.1536, 5.3652], [8.942, 8.942, 3.5768], [7.1536, 7.1536, 7.1536], [7.1536, 8.942, 8.942], [8.942, 7.1536, 8.942], [8.942, 8.942, 7.1536]]}, "relaxed_by_dft_angstrom": {"symbols": ["Cu", "Cu", "Cu", "Cu", "Cu", "Cu", "Cu", "Cu", "Cu", "Cu", "Cu", "Cu", "Cu", "Cu", "Cu", "Cu", "Cu", "Cu", "Cu", "Cu", "Cu", "Cu", "Cu", "Cu", "Cu", "Cu", "Cu", "Cu", "Cu", "Cu", "Cu", "Cu", "Cu", "Cu", "Cu", "Cu", "Cu", "Cu", "Cu", "Cu", "Cu", "Cu", "Cu", "Cu", "Cu", "Cu", "Cu", "Cu", "Cu", "Cu", "Cu", "Cu", "Cu", "Cu", "Cu", "Cu", "Cu", "Cu", "Cu", "Cu", "Cu", "Cu", "Cu", "Cu", "Cu", "Cu", "Cu", "Cu", "Cu", "Cu", "Cu", "Cu", "Cu", "Cu", "Cu", "Cu", "Cu", "Cu", "Cu", "Cu", "Cu", "Cu", "Cu", "Cu", "Cu", "Cu", "Cu", "Cu", "Cu", "Cu", "Cu", "Cu", "Cu", "Cu", "Cu", "Cu", "Cu", "Cu", "Cu", "Cu", "Cu", "Cu", "Cu", "Cu", "Cu", "Cu", "Cu", "Cu"], "cell": [[10.7304, 0.0, 0.0], [0.0, 10.7304, 0.0], [0.0, 0.0, 10.7304]], "positions": [[-0.0, -0.0, -0.0], [-0.0, 1.7884, 1.7884], [1.7884, -0.0, 1.7884], [1.7884, 1.7884, -0.0], [-0.0, -0.0, 3.5768], [-0.0, 1.7884, 5.3652], [1.7884, -0.0, 5.3652], [1.7884, 1.7884, 3.5768], [-0.0, -0.0, 7.1536], [-0.0, 1.7884, 8.942], [1.7884, -0.0, 8.942], [1.7884, 1.7884, 7.1536], [-0.0, 3.5768, -0.0], [-0.0, 5.3652, 1.7884], [1.7884, 3.5768, 1.7884], [1.7884, 5.3652, -0.0], [-0.0, 3.5768, 3.5768], [-0.0, 5.3652, 5.3652], [1.7884, 3.5768, 5.3652], [1.7884, 5.3652, 3.5768], [-0.0, 3.5768, 7.1536], [-0.0, 5.3652, 8.942], [1.7884, 3.5768, 8.942], [1.7884, 5.3652, 7.1536], [-0.0, 7.1536, -0.0], [-0.0, 8.942, 1.7884], [1.7884, 7.1536, 1.7884], [1.7884, 8.942, -0.0], [-0.0, 7.1536, 3.5768], [-0.0, 8.942, 5.3652], [1.7884, 7.1536, 5.3652], [1.7884, 8.942, 3.5768], [-0.0, 7.1536, 7.1536], [-0.0, 8.942, 8.942], [1.7884, 7.1536, 8.942], [1.7884, 8.942, 7.1536], [3.5768, -0.0, -0.0], [3.5768, 1.7884, 1.7884], [5.3652, -0.0, 1.7884], [5.3652, 1.7884, -0.0], [3.5768, -0.0, 3.5768], [3.5768, 1.7884, 5.3652], [5.3652, -0.0, 5.3652], [5.3652, 1.7884, 3.5768], [3.5768, -0.0, 7.1536], [3.5768, 1.7884, 8.942], [5.3652, -0.0, 8.942], [5.3652, 1.7884, 7.1536], [3.5768, 3.5768, -0.0], [3.5768, 5.3652, 1.7884], [5.3652, 3.5768, 1.7884], [5.3652, 5.3652, -0.0], [3.5768, 3.5768, 3.5768], [3.5768, 5.3652, 5.3652], [5.3652, 3.5768, 5.3652], [5.3652, 5.3652, 3.5768], [3.5768, 3.5768, 7.1536], [3.5768, 5.3652, 8.942], [5.3652, 3.5768, 8.942], [5.3652, 5.3652, 7.1536], [3.5768, 7.1536, -0.0], [3.5768, 8.942, 1.7884], [5.3652, 7.1536, 1.7884], [5.3652, 8.942, -0.0], [3.5768, 7.1536, 3.5768], [3.5768, 8.942, 5.3652], [5.3652, 7.1536, 5.3652], [5.3652, 8.942, 3.5768], [3.5768, 7.1536, 7.1536], [3.5768, 8.942, 8.942], [5.3652, 7.1536, 8.942], [5.3652, 8.942, 7.1536], [7.1536, -0.0, -0.0], [7.1536, 1.7884, 1.7884], [8.942, -0.0, 1.7884], [8.942, 1.7884, -0.0], [7.1536, -0.0, 3.5768], [7.1536, 1.7884, 5.3652], [8.942, -0.0, 5.3652], [8.942, 1.7884, 3.5768], [7.1536, -0.0, 7.1536], [7.1536, 1.7884, 8.942], [8.942, -0.0, 8.942], [8.942, 1.7884, 7.1536], [7.1536, 3.5768, -0.0], [7.1536, 5.3652, 1.7884], [8.942, 3.5768, 1.7884], [8.942, 5.3652, -0.0], [7.1536, 3.5768, 3.5768], [7.1536, 5.3652, 5.3652], [8.942, 3.5768, 5.3652], [8.942, 5.3652, 3.5768], [7.1536, 3.5768, 7.1536], [7.1536, 5.3652, 8.942], [8.942, 3.5768, 8.942], [8.942, 5.3652, 7.1536], [7.1536, 7.1536, -0.0], [7.1536, 8.942, 1.7884], [8.942, 7.1536, 1.7884], [8.942, 8.942, -0.0], [7.1536, 7.1536, 3.5768], [7.1536, 8.942, 5.3652], [8.942, 7.1536, 5.3652], [8.942, 8.942, 3.5768], [7.1536, 7.1536, 7.1536], [7.1536, 8.942, 8.942], [8.942, 7.1536, 8.942], [8.942, 8.942, 7.1536]]}}, {"cell": "grain with one Mo", "site": "in place of one Cu, 12 neighbours at 2.57 Å and the next at 3.58", "energy_from_the_grain_eV": 0.0, "dft_version": "0.2.0", "k_mesh": [6, 6, 6], "energy_eV": -714507.8371583314, "stress_GPa": [[-0.7674, -0.0, -0.0], [-0.0, -0.7674, -0.0], [-0.0, -0.0, -0.7674]], "total_site_moment_bohr_magnetons": -0.0, "start_made_by": "relaxation in the learned potential PET-OMat", "start_angstrom": {"symbols": ["Mo", "Cu", "Cu", "Cu", "Cu", "Cu", "Cu", "Cu", "Cu", "Cu", "Cu", "Cu", "Cu", "Cu", "Cu", "Cu", "Cu", "Cu", "Cu", "Cu", "Cu", "Cu", "Cu", "Cu", "Cu", "Cu", "Cu", "Cu", "Cu", "Cu", "Cu", "Cu", "Cu", "Cu", "Cu", "Cu", "Cu", "Cu", "Cu", "Cu", "Cu", "Cu", "Cu", "Cu", "Cu", "Cu", "Cu", "Cu", "Cu", "Cu", "Cu", "Cu", "Cu", "Cu", "Cu", "Cu", "Cu", "Cu", "Cu", "Cu", "Cu", "Cu", "Cu", "Cu", "Cu", "Cu", "Cu", "Cu", "Cu", "Cu", "Cu", "Cu", "Cu", "Cu", "Cu", "Cu", "Cu", "Cu", "Cu", "Cu", "Cu", "Cu", "Cu", "Cu", "Cu", "Cu", "Cu", "Cu", "Cu", "Cu", "Cu", "Cu", "Cu", "Cu", "Cu", "Cu", "Cu", "Cu", "Cu", "Cu", "Cu", "Cu", "Cu", "Cu", "Cu", "Cu", "Cu", "Cu"], "cell": [[10.7304, 0.0, 0.0], [0.0, 10.7304, 0.0], [0.0, 0.0, 10.7304]], "positions": [[0.001142, 0.002503, 0.005775], [0.001142, 1.817735, 1.821006], [1.816373, 0.002503, 1.821006], [1.816373, 1.817735, 0.005775], [0.001142, 0.002503, 3.58434], [0.001142, 1.791937, 5.370975], [1.790575, 0.002503, 5.370975], [1.796227, 1.797589, 3.592502], [0.001142, 0.002503, 7.15761], [0.001142, 1.817735, 8.920944], [1.816373, 0.002503, 8.920944], [1.796227, 1.797589, 7.149448], [0.001142, 3.581068, 0.005775], [0.001142, 5.367703, 1.795209], [1.796227, 3.58923, 1.800861], [1.790575, 5.367703, 0.005775], [0.001142, 3.590931, 3.594203], [0.001142, 5.367703, 5.370975], [1.792466, 3.583147, 5.370975], [1.792466, 5.367703, 3.586419], [0.001142, 3.590931, 7.147747], [0.001142, 5.367703, 8.946741], [1.796227, 3.58923, 8.941089], [1.792466, 5.367703, 7.155531], [0.001142, 7.154338, 0.005775], [0.001142, 8.917672, 1.821006], [1.796227, 7.146177, 1.800861], [1.816373, 8.917672, 0.005775], [0.001142, 7.144475, 3.594203], [0.001142, 8.94347, 5.370975], [1.792466, 7.152259, 5.370975], [1.796227, 8.937817, 3.592502], [0.001142, 7.144475, 7.147747], [0.001142, 8.917672, 8.920944], [1.796227, 7.146177, 8.941089], [1.796227, 8.937817, 7.149448], [3.579707, 0.002503, 0.005775], [3.587868, 1.797589, 1.800861], [5.366342, 0.002503, 1.795209], [5.366342, 1.791937, 0.005775], [3.58957, 0.002503, 3.594203], [3.581786, 1.793828, 5.370975], [5.366342, 0.002503, 5.370975], [5.366342, 1.793828, 3.586419], [3.58957, 0.002503, 7.147747], [3.587868, 1.797589, 8.941089], [5.366342, 0.002503, 8.946741], [5.366342, 1.793828, 7.155531], [3.58957, 3.590931, 0.005775], [3.581786, 5.367703, 1.7971], [5.366342, 3.583147, 1.7971], [5.366342, 5.367703, 0.005775], [3.581874, 3.583236, 3.586507], [3.58062, 5.367703, 5.370975], [5.366342, 3.581981, 5.370975], [5.366342, 5.367703, 3.585253], [3.581874, 3.583236, 7.155443], [3.581786, 5.367703, 8.94485], [5.366342, 3.583147, 8.94485], [5.366342, 5.367703, 7.156697], [3.58957, 7.144475, 0.005775], [3.587868, 8.937817, 1.800861], [5.366342, 7.152259, 1.7971], [5.366342, 8.94347, 0.005775], [3.581874, 7.152171, 3.586507], [3.581786, 8.941578, 5.370975], [5.366342, 7.153425, 5.370975], [5.366342, 8.941578, 3.586419], [3.581874, 7.152171, 7.155443], [3.587868, 8.937817, 8.941089], [5.366342, 7.152259, 8.94485], [5.366342, 8.941578, 7.155531], [7.152977, 0.002503, 0.005775], [7.144815, 1.797589, 1.800861], [8.91631, 0.002503, 1.821006], [8.91631, 1.817735, 0.005775], [7.143114, 0.002503, 3.594203], [7.150897, 1.793828, 5.370975], [8.942108, 0.002503, 5.370975], [8.936456, 1.797589, 3.592502], [7.143114, 0.002503, 7.147747], [7.144815, 1.797589, 8.941089], [8.91631, 0.002503, 8.920944], [8.936456, 1.797589, 7.149448], [7.143114, 3.590931, 0.005775], [7.150897, 5.367703, 1.7971], [8.936456, 3.58923, 1.800861], [8.942108, 5.367703, 0.005775], [7.150809, 3.583236, 3.586507], [7.152064, 5.367703, 5.370975], [8.940217, 3.583147, 5.370975], [8.940217, 5.367703, 3.586419], [7.150809, 3.583236, 7.155443], [7.150897, 5.367703, 8.94485], [8.936456, 3.58923, 8.941089], [8.940217, 5.367703, 7.155531], [7.143114, 7.144475, 0.005775], [7.144815, 8.937817, 1.800861], [8.936456, 7.146177, 1.800861], [8.91631, 8.917672, 0.005775], [7.150809, 7.152171, 3.586507], [7.150897, 8.941578, 5.370975], [8.940217, 7.152259, 5.370975], [8.936456, 8.937817, 3.592502], [7.150809, 7.152171, 7.155443], [7.144815, 8.937817, 8.941089], [8.936456, 7.146177, 8.941089], [8.936456, 8.937817, 7.149448]]}, "relaxed_by_dft_angstrom": {"symbols": ["Mo", "Cu", "Cu", "Cu", "Cu", "Cu", "Cu", "Cu", "Cu", "Cu", "Cu", "Cu", "Cu", "Cu", "Cu", "Cu", "Cu", "Cu", "Cu", "Cu", "Cu", "Cu", "Cu", "Cu", "Cu", "Cu", "Cu", "Cu", "Cu", "Cu", "Cu", "Cu", "Cu", "Cu", "Cu", "Cu", "Cu", "Cu", "Cu", "Cu", "Cu", "Cu", "Cu", "Cu", "Cu", "Cu", "Cu", "Cu", "Cu", "Cu", "Cu", "Cu", "Cu", "Cu", "Cu", "Cu", "Cu", "Cu", "Cu", "Cu", "Cu", "Cu", "Cu", "Cu", "Cu", "Cu", "Cu", "Cu", "Cu", "Cu", "Cu", "Cu", "Cu", "Cu", "Cu", "Cu", "Cu", "Cu", "Cu", "Cu", "Cu", "Cu", "Cu", "Cu", "Cu", "Cu", "Cu", "Cu", "Cu", "Cu", "Cu", "Cu", "Cu", "Cu", "Cu", "Cu", "Cu", "Cu", "Cu", "Cu", "Cu", "Cu", "Cu", "Cu", "Cu", "Cu", "Cu", "Cu"], "cell": [[10.7304, 0.0, 0.0], [0.0, 10.7304, 0.0], [0.0, 0.0, 10.7304]], "positions": [[0.001142, 0.002503, 0.005775], [0.001142, 1.822072, 1.825344], [1.82071, 0.002503, 1.825344], [1.82071, 1.822072, 0.005775], [0.001142, 0.002503, 3.582871], [0.001142, 1.791658, 5.370975], [1.790296, 0.002503, 5.370975], [1.79539, 1.796752, 3.591691], [0.001142, 0.002503, 7.159079], [0.001142, 1.822072, 8.916606], [1.82071, 0.002503, 8.916606], [1.79539, 1.796752, 7.150259], [0.001142, 3.579599, 0.005775], [0.001142, 5.367703, 1.79493], [1.79539, 3.588419, 1.800024], [1.790296, 5.367703, 0.005775], [0.001142, 3.592343, 3.595615], [0.001142, 5.367703, 5.370975], [1.792955, 3.582413, 5.370975], [1.792955, 5.367703, 3.585685], [0.001142, 3.592343, 7.146335], [0.001142, 5.367703, 8.94702], [1.79539, 3.588419, 8.941926], [1.792955, 5.367703, 7.156265], [0.001142, 7.155807, 0.005775], [0.001142, 8.913334, 1.825344], [1.79539, 7.146987, 1.800024], [1.82071, 8.913334, 0.005775], [0.001142, 7.143063, 3.595615], [0.001142, 8.943748, 5.370975], [1.792955, 7.152993, 5.370975], [1.79539, 8.938655, 3.591691], [0.001142, 7.143063, 7.146335], [0.001142, 8.913334, 8.916606], [1.79539, 7.146987, 8.941926], [1.79539, 8.938655, 7.150259], [3.578238, 0.002503, 0.005775], [3.587058, 1.796752, 1.800024], [5.366342, 0.002503, 1.79493], [5.366342, 1.791658, 0.005775], [3.590982, 0.002503, 3.595615], [3.581051, 1.794316, 5.370975], [5.366342, 0.002503, 5.370975], [5.366342, 1.794316, 3.585685], [3.590982, 0.002503, 7.146335], [3.587058, 1.796752, 8.941926], [5.366342, 0.002503, 8.94702], [5.366342, 1.794316, 7.156265], [3.590982, 3.592343, 0.005775], [3.581051, 5.367703, 1.797588], [5.366342, 3.582413, 1.797588], [5.366342, 5.367703, 0.005775], [3.580735, 3.582096, 3.585368], [3.580524, 5.367703, 5.370975], [5.366342, 3.581886, 5.370975], [5.366342, 5.367703, 3.585158], [3.580735, 3.582096, 7.156582], [3.581051, 5.367703, 8.944362], [5.366342, 3.582413, 8.944362], [5.366342, 5.367703, 7.156792], [3.590982, 7.143063, 0.005775], [3.587058, 8.938655, 1.800024], [5.366342, 7.152993, 1.797588], [5.366342, 8.943748, 0.005775], [3.580735, 7.15331, 3.585368], [3.581051, 8.94109, 5.370975], [5.366342, 7.153521, 5.370975], [5.366342, 8.94109, 3.585685], [3.580735, 7.15331, 7.156582], [3.587058, 8.938655, 8.941926], [5.366342, 7.152993, 8.944362], [5.366342, 8.94109, 7.156265], [7.154446, 0.002503, 0.005775], [7.145625, 1.796752, 1.800024], [8.911973, 0.002503, 1.825344], [8.911973, 1.822072, 0.005775], [7.141702, 0.002503, 3.595615], [7.151632, 1.794316, 5.370975], [8.942387, 0.002503, 5.370975], [8.937293, 1.796752, 3.591691], [7.141702, 0.002503, 7.146335], [7.145625, 1.796752, 8.941926], [8.911973, 0.002503, 8.916606], [8.937293, 1.796752, 7.150259], [7.141702, 3.592343, 0.005775], [7.151632, 5.367703, 1.797588], [8.937293, 3.588419, 1.800024], [8.942387, 5.367703, 0.005775], [7.151948, 3.582096, 3.585368], [7.152159, 5.367703, 5.370975], [8.939729, 3.582413, 5.370975], [8.939729, 5.367703, 3.585685], [7.151948, 3.582096, 7.156582], [7.151632, 5.367703, 8.944362], [8.937293, 3.588419, 8.941926], [8.939729, 5.367703, 7.156265], [7.141702, 7.143063, 0.005775], [7.145625, 8.938655, 1.800024], [8.937293, 7.146987, 1.800024], [8.911973, 8.913334, 0.005775], [7.151948, 7.15331, 3.585368], [7.151632, 8.94109, 5.370975], [8.939729, 7.152993, 5.370975], [8.937293, 8.938655, 3.591691], [7.151948, 7.15331, 7.156582], [7.145625, 8.938655, 8.941926], [8.937293, 7.146987, 8.941926], [8.937293, 8.938655, 7.150259]]}}, {"cell": "clean Σ5(210) tilt boundary", "dft_version": "0.2.0", "k_mesh": [5, 4, 2], "energy_eV": -583541.2245810655, "stress_GPa": [[1.6863, 0.0022, -0.0422], [0.0022, 2.2322, -0.0148], [-0.0422, -0.0148, 0.4077]], "total_site_moment_bohr_magnetons": 0.0, "start_made_by": "relaxation in the learned potential PET-OMat", "start_angstrom": {"symbols": ["Cu", "Cu", "Cu", "Cu", "Cu", "Cu", "Cu", "Cu", "Cu", "Cu", "Cu", "Cu", "Cu", "Cu", "Cu", "Cu", "Cu", "Cu", "Cu", "Cu", "Cu", "Cu", "Cu", "Cu", "Cu", "Cu", "Cu", "Cu", "Cu", "Cu", "Cu", "Cu", "Cu", "Cu", "Cu", "Cu", "Cu", "Cu", "Cu", "Cu", "Cu", "Cu", "Cu", "Cu", "Cu", "Cu", "Cu", "Cu", "Cu", "Cu", "Cu", "Cu", "Cu", "Cu", "Cu", "Cu", "Cu", "Cu", "Cu", "Cu", "Cu", "Cu", "Cu", "Cu", "Cu", "Cu", "Cu", "Cu", "Cu", "Cu", "Cu", "Cu", "Cu", "Cu", "Cu", "Cu", "Cu", "Cu", "Cu", "Cu", "Cu", "Cu", "Cu", "Cu", "Cu", "Cu", "Cu", "Cu"], "cell": [[7.1536, 0.0, 0.0], [0.0, 7.997968, -0.0], [1.758593, 0.866447, 18.300013]], "positions": [[3.562939, 0.94351, 14.136372], [5.345896, 2.512504, 15.267033], [3.558247, 4.099285, 15.811182], [3.557075, 1.659672, 16.693875], [5.344671, 3.305756, 17.542357], [7.162472, 0.019972, 0.011272], [1.796867, 1.599619, 0.7802], [3.584463, 3.245703, 1.628682], [3.583291, 0.806091, 2.511375], [1.795642, 2.392871, 3.055524], [1.790199, 7.960849, 4.186185], [5.35631, 2.478692, 12.999108], [3.5673, 4.066663, 12.468196], [3.568505, 1.630725, 11.571535], [5.35801, 3.269943, 10.727348], [1.781552, 0.850951, 9.980081], [3.570769, 2.452688, 9.161279], [5.359986, 4.054424, 8.342476], [1.783528, 1.635432, 7.595209], [3.573033, 3.27465, 6.751022], [3.574239, 0.838712, 5.854361], [1.785228, 2.426683, 5.32345], [5.351339, 4.942494, 14.136372], [7.134296, 6.511488, 15.267033], [5.346647, 8.098268, 15.811182], [5.345475, 5.658656, 16.693875], [7.133071, 7.30474, 17.542357], [1.797272, 4.018956, 0.011272], [3.585267, 5.598603, 0.7802], [5.372863, 7.244687, 1.628682], [5.371691, 4.805074, 2.511375], [3.584042, 6.391855, 3.055524], [3.578599, 3.961865, 4.186185], [7.14471, 6.477676, 12.999108], [5.3557, 8.065647, 12.468196], [5.356905, 5.629709, 11.571535], [7.14641, 7.268927, 10.727348], [3.569952, 4.849935, 9.980081], [5.359169, 6.451671, 9.161279], [7.148386, 8.053408, 8.342476], [3.571928, 5.634416, 7.595209], [5.361433, 7.273634, 6.751022], [5.362639, 4.837696, 5.854361], [3.573628, 6.425667, 5.32345], [7.139739, 0.94351, 14.136372], [1.769096, 2.512504, 15.267033], [7.135047, 4.099285, 15.811182], [7.133875, 1.659672, 16.693875], [1.767871, 3.305756, 17.542357], [3.585672, 0.019972, 0.011272], [5.373667, 1.599619, 0.7802], [7.161263, 3.245703, 1.628682], [7.160091, 0.806091, 2.511375], [5.372442, 2.392871, 3.055524], [5.366999, 7.960849, 4.186185], [1.77951, 2.478692, 12.999108], [7.1441, 4.066663, 12.468196], [7.145305, 1.630725, 11.571535], [1.78121, 3.269943, 10.727348], [5.358352, 0.850951, 9.980081], [7.147569, 2.452688, 9.161279], [1.783186, 4.054424, 8.342476], [5.360328, 1.635432, 7.595209], [7.149833, 3.27465, 6.751022], [7.151039, 0.838712, 5.854361], [5.362028, 2.426683, 5.32345], [1.774539, 4.942494, 14.136372], [3.557496, 6.511488, 15.267033], [1.769847, 8.098268, 15.811182], [1.768675, 5.658656, 16.693875], [3.556271, 7.30474, 17.542357], [5.374072, 4.018956, 0.011272], [7.162067, 5.598603, 0.7802], [1.796063, 7.244687, 1.628682], [1.794891, 4.805074, 2.511375], [7.160842, 6.391855, 3.055524], [7.155399, 3.961865, 4.186185], [3.56791, 6.477676, 12.999108], [1.7789, 8.065647, 12.468196], [1.780105, 5.629709, 11.571535], [3.56961, 7.268927, 10.727348], [7.146752, 4.849935, 9.980081], [1.782369, 6.451671, 9.161279], [3.571586, 8.053408, 8.342476], [7.148728, 5.634416, 7.595209], [1.784633, 7.273634, 6.751022], [1.785839, 4.837696, 5.854361], [7.150428, 6.425667, 5.32345]]}, "relaxed_by_dft_angstrom": {"symbols": ["Cu", "Cu", "Cu", "Cu", "Cu", "Cu", "Cu", "Cu", "Cu", "Cu", "Cu", "Cu", "Cu", "Cu", "Cu", "Cu", "Cu", "Cu", "Cu", "Cu", "Cu", "Cu", "Cu", "Cu", "Cu", "Cu", "Cu", "Cu", "Cu", "Cu", "Cu", "Cu", "Cu", "Cu", "Cu", "Cu", "Cu", "Cu", "Cu", "Cu", "Cu", "Cu", "Cu", "Cu", "Cu", "Cu", "Cu", "Cu", "Cu", "Cu", "Cu", "Cu", "Cu", "Cu", "Cu", "Cu", "Cu", "Cu", "Cu", "Cu", "Cu", "Cu", "Cu", "Cu", "Cu", "Cu", "Cu", "Cu", "Cu", "Cu", "Cu", "Cu", "Cu", "Cu", "Cu", "Cu", "Cu", "Cu", "Cu", "Cu", "Cu", "Cu", "Cu", "Cu", "Cu", "Cu", "Cu", "Cu"], "cell": [[7.1536, 0.0, 0.0], [0.0, 7.997968, 0.0], [1.758593, 0.866447, 18.300013]], "positions": [[3.562939, 0.94351, 14.136372], [5.345896, 2.512504, 15.267033], [3.558247, 4.099284, 15.811182], [3.557075, 1.659672, 16.693875], [5.344671, 3.305756, 17.542357], [7.162473, 0.019972, 0.011272], [1.796867, 1.599619, 0.7802], [3.584463, 3.245703, 1.628682], [3.583291, 0.806091, 2.511375], [1.795642, 2.392871, 3.055524], [1.790199, 7.960849, 4.186185], [5.35631, 2.478692, 12.999108], [3.5673, 4.066663, 12.468196], [3.568505, 1.630725, 11.571535], [5.35801, 3.269943, 10.727348], [1.781552, 0.850951, 9.980081], [3.570769, 2.452687, 9.161279], [5.359986, 4.054424, 8.342476], [1.783528, 1.635432, 7.595209], [3.573033, 3.27465, 6.751022], [3.574239, 0.838712, 5.854361], [1.785228, 2.426683, 5.32345], [5.351339, 4.942494, 14.136372], [7.134296, 6.511488, 15.267033], [5.346647, 8.098268, 15.811182], [5.345475, 5.658656, 16.693875], [7.133071, 7.30474, 17.542357], [1.797273, 4.018956, 0.011272], [3.585267, 5.598603, 0.7802], [5.372863, 7.244687, 1.628682], [5.371691, 4.805075, 2.511375], [3.584042, 6.391855, 3.055524], [3.578599, 3.961865, 4.186185], [7.14471, 6.477676, 12.999108], [5.3557, 8.065647, 12.468196], [5.356905, 5.629709, 11.571535], [7.14641, 7.268927, 10.727348], [3.569952, 4.849935, 9.980081], [5.359169, 6.451672, 9.161279], [7.148386, 8.053408, 8.342476], [3.571928, 5.634416, 7.595209], [5.361433, 7.273634, 6.751022], [5.362639, 4.837696, 5.854361], [3.573628, 6.425667, 5.32345], [7.139739, 0.94351, 14.136372], [1.769096, 2.512504, 15.267033], [7.135047, 4.099284, 15.811182], [7.133875, 1.659672, 16.693875], [1.767871, 3.305756, 17.542357], [3.585673, 0.019972, 0.011272], [5.373667, 1.599619, 0.7802], [7.161263, 3.245703, 1.628682], [7.160091, 0.806091, 2.511375], [5.372442, 2.392871, 3.055524], [5.366999, 7.960849, 4.186185], [1.77951, 2.478692, 12.999108], [7.1441, 4.066663, 12.468196], [7.145305, 1.630725, 11.571535], [1.78121, 3.269943, 10.727348], [5.358352, 0.850951, 9.980081], [7.147569, 2.452687, 9.161279], [1.783186, 4.054424, 8.342476], [5.360328, 1.635432, 7.595209], [7.149833, 3.27465, 6.751022], [7.151039, 0.838712, 5.854361], [5.362028, 2.426683, 5.32345], [1.774539, 4.942494, 14.136372], [3.557496, 6.511488, 15.267033], [1.769847, 8.098268, 15.811182], [1.768675, 5.658656, 16.693875], [3.556271, 7.30474, 17.542357], [5.374073, 4.018956, 0.011272], [7.162067, 5.598603, 0.7802], [1.796063, 7.244687, 1.628682], [1.794891, 4.805075, 2.511375], [7.160842, 6.391855, 3.055524], [7.155399, 3.961865, 4.186185], [3.56791, 6.477676, 12.999108], [1.7789, 8.065647, 12.468196], [1.780105, 5.629709, 11.571535], [3.56961, 7.268927, 10.727348], [7.146752, 4.849935, 9.980081], [1.782369, 6.451672, 9.161279], [3.571586, 8.053408, 8.342476], [7.148728, 5.634416, 7.595209], [1.784633, 7.273634, 6.751022], [1.785839, 4.837696, 5.854361], [7.150428, 6.425667, 5.32345]]}}, {"cell": "Σ5(210) tilt boundary with one Mo", "site": "in place of one Cu, 0.0 Å from site 3, 12 neighbours at 2.63–2.72 Å and the next at 3.48, +0.8 µB", "energy_from_the_grain_eV": -0.563, "dft_version": "0.2.0", "k_mesh": [5, 4, 2], "energy_eV": -581876.2523270086, "stress_GPa": [[1.1699, -0.0042, -0.0701], [-0.0042, 1.9094, 0.07], [-0.0701, 0.07, -0.5812]], "total_site_moment_bohr_magnetons": 1.01, "start_made_by": "relaxation in the learned potential PET-OMat", "start_angstrom": {"symbols": ["Cu", "Cu", "Cu", "Cu", "Cu", "Cu", "Cu", "Cu", "Cu", "Cu", "Cu", "Cu", "Cu", "Cu", "Cu", "Cu", "Cu", "Cu", "Cu", "Cu", "Cu", "Cu", "Cu", "Cu", "Cu", "Cu", "Cu", "Cu", "Cu", "Cu", "Cu", "Cu", "Cu", "Cu", "Cu", "Cu", "Cu", "Cu", "Cu", "Cu", "Cu", "Cu", "Cu", "Cu", "Cu", "Cu", "Cu", "Cu", "Cu", "Cu", "Cu", "Cu", "Cu", "Cu", "Cu", "Cu", "Cu", "Cu", "Cu", "Cu", "Cu", "Cu", "Cu", "Cu", "Cu", "Cu", "Cu", "Cu", "Cu", "Cu", "Cu", "Cu", "Cu", "Cu", "Cu", "Cu", "Mo", "Cu", "Cu", "Cu", "Cu", "Cu", "Cu", "Cu", "Cu", "Cu", "Cu", "Cu"], "cell": [[7.1536, 0.0, 0.0], [0.0, 7.997968, 0.0], [1.758593, 0.866447, 18.300013]], "positions": [[3.56574, 0.943123, 14.142082], [5.34647, 2.502992, 15.268491], [3.557975, 4.093188, 15.793907], [3.55301, 1.660443, 16.693911], [5.344175, 3.304569, 17.52916], [7.161926, 0.027894, 0.023799], [1.793216, 1.604274, 0.777325], [3.583158, 3.243, 1.59383], [3.581531, 0.802319, 2.478969], [1.821973, 2.403043, 3.055377], [1.811779, 7.975172, 4.190733], [5.35692, 2.480872, 13.006323], [3.567124, 4.06856, 12.480737], [3.569078, 1.629583, 11.585741], [5.35835, 3.27191, 10.744814], [1.779502, 0.852777, 9.996425], [3.571257, 2.450791, 9.188731], [5.359534, 4.05592, 8.373567], [1.781612, 1.636349, 7.614017], [3.573684, 3.26693, 6.799424], [3.575245, 0.826897, 5.900141], [1.818078, 2.426586, 5.339689], [5.352594, 4.944428, 14.136845], [7.134012, 6.5113, 15.270013], [5.345188, 8.094225, 15.818729], [5.345052, 5.657176, 16.686835], [7.138548, 7.311034, 17.54113], [1.797162, 4.019549, -0.012538], [3.583982, 5.613441, 0.762061], [5.381944, 7.255833, 1.629365], [5.343455, 4.816153, 2.469596], [3.583281, 6.411192, 3.053761], [3.579543, 3.995009, 4.19109], [7.144531, 6.478964, 13.004297], [5.354784, 8.066097, 12.480062], [5.357054, 5.633359, 11.580109], [7.146942, 7.273264, 10.737877], [3.570427, 4.853867, 9.997289], [5.36298, 6.459159, 9.17376], [7.149016, 8.059394, 8.345078], [3.572494, 5.64823, 7.621614], [5.374029, 7.280691, 6.759212], [5.334163, 4.844003, 5.906336], [3.57427, 6.439742, 5.332985], [7.137513, 0.939509, 14.144453], [1.768222, 2.503126, 15.263372], [7.134927, 4.094068, 15.794265], [7.137029, 1.659608, 16.694141], [1.766962, 3.305512, 17.528607], [3.584878, 0.024478, 0.005728], [5.375279, 1.603556, 0.777184], [7.160131, 3.250217, 1.611497], [7.159939, 0.829799, 2.55277], [5.343097, 2.400562, 3.054579], [5.345839, 7.975587, 4.190588], [1.779154, 2.479982, 13.002584], [7.144772, 4.06873, 12.47309], [7.145049, 1.627911, 11.589643], [1.781109, 3.272493, 10.74314], [5.36125, 0.852561, 9.996206], [7.147641, 2.451411, 9.187314], [1.784721, 4.056338, 8.372909], [5.363167, 1.636079, 7.613598], [7.151063, 3.274868, 6.7815], [7.152213, 0.856623, 5.822765], [5.332313, 2.427359, 5.339766], [1.773504, 4.94451, 14.140096], [3.556797, 6.509833, 15.270414], [1.770335, 8.096103, 15.810722], [1.767901, 5.656418, 16.690156], [3.549564, 7.311097, 17.541331], [5.372458, 4.019788, -0.012318], [7.161475, 5.60093, 0.771256], [1.785018, 7.255716, 1.629427], [1.821246, 4.816709, 2.4713], [7.159597, 6.381118, 3.056148], [7.154361, 3.93029, 4.194809], [3.567999, 6.47927, 13.004967], [1.779995, 8.066312, 12.481738], [1.780346, 5.632784, 11.581273], [3.569637, 7.271965, 10.737178], [7.146928, 4.853536, 9.992303], [1.779473, 6.45888, 9.174065], [3.572003, 8.057355, 8.35929], [7.14946, 5.638814, 7.614229], [1.773509, 7.281192, 6.758975], [1.815914, 4.843221, 5.904292], [7.151615, 6.404157, 5.327672]]}, "relaxed_by_dft_angstrom": {"symbols": ["Cu", "Cu", "Cu", "Cu", "Cu", "Cu", "Cu", "Cu", "Cu", "Cu", "Cu", "Cu", "Cu", "Cu", "Cu", "Cu", "Cu", "Cu", "Cu", "Cu", "Cu", "Cu", "Cu", "Cu", "Cu", "Cu", "Cu", "Cu", "Cu", "Cu", "Cu", "Cu", "Cu", "Cu", "Cu", "Cu", "Cu", "Cu", "Cu", "Cu", "Cu", "Cu", "Cu", "Cu", "Cu", "Cu", "Cu", "Cu", "Cu", "Cu", "Cu", "Cu", "Cu", "Cu", "Cu", "Cu", "Cu", "Cu", "Cu", "Cu", "Cu", "Cu", "Cu", "Cu", "Cu", "Cu", "Cu", "Cu", "Cu", "Cu", "Cu", "Cu", "Cu", "Cu", "Cu", "Cu", "Mo", "Cu", "Cu", "Cu", "Cu", "Cu", "Cu", "Cu", "Cu", "Cu", "Cu", "Cu"], "cell": [[7.1536, 0.0, 0.0], [0.0, 7.997968, 0.0], [1.758593, 0.866447, 18.300013]], "positions": [[3.564944, 0.937245, 14.142982], [5.344684, 2.500254, 15.266576], [3.556161, 4.089237, 15.807022], [3.551929, 1.660379, 16.695442], [5.345153, 3.300456, 17.529266], [7.161198, 0.030386, 0.021021], [1.793971, 1.607661, 0.779467], [3.58333, 3.248602, 1.590983], [3.581561, 0.80031, 2.466259], [1.827161, 2.406083, 3.055006], [1.810583, 7.982905, 4.19119], [5.356162, 2.476807, 13.008086], [3.567907, 4.065045, 12.466332], [3.570501, 1.62935, 11.589107], [5.361305, 3.269821, 10.746949], [1.779124, 0.853873, 9.998211], [3.571544, 2.449938, 9.190545], [5.359295, 4.056253, 8.380711], [1.784342, 1.637969, 7.614523], [3.573473, 3.273388, 6.803078], [3.574329, 0.822033, 5.909932], [1.823187, 2.427717, 5.345173], [5.349493, 4.935951, 14.136324], [7.133518, 6.508936, 15.263941], [5.345723, 8.093586, 15.827968], [5.346391, 5.652204, 16.679772], [7.139807, 7.312282, 17.533604], [1.797117, 4.019621, -0.021996], [3.584951, 5.618259, 0.749247], [5.38052, 7.255527, 1.626746], [5.344404, 4.818439, 2.430316], [3.582782, 6.406898, 3.053135], [3.578533, 4.007903, 4.191932], [7.146606, 6.471407, 13.00264], [5.355896, 8.061758, 12.47591], [5.357058, 5.633845, 11.583429], [7.147088, 7.273491, 10.739386], [3.572128, 4.853098, 10.000201], [5.36514, 6.462826, 9.176581], [7.14918, 8.061617, 8.345134], [3.572994, 5.655403, 7.632328], [5.373062, 7.280176, 6.757764], [5.335814, 4.844377, 5.941516], [3.573899, 6.431314, 5.330557], [7.137736, 0.936911, 14.144877], [1.770405, 2.497587, 15.256761], [7.136646, 4.089671, 15.79448], [7.138602, 1.662557, 16.693852], [1.766246, 3.302405, 17.521584], [3.585045, 0.026083, 0.003807], [5.374254, 1.606612, 0.781249], [7.158886, 3.249743, 1.596833], [7.158699, 0.838594, 2.534611], [5.335782, 2.406375, 3.056534], [5.345164, 7.984047, 4.190168], [1.780664, 2.474913, 13.000922], [7.144769, 4.063851, 12.467242], [7.144309, 1.624308, 11.59798], [1.779326, 3.269889, 10.744574], [5.362162, 0.853131, 9.999901], [7.148511, 2.449455, 9.196126], [1.785349, 4.057311, 8.382535], [5.361447, 1.638008, 7.616567], [7.151621, 3.268683, 6.801011], [7.152133, 0.862204, 5.8402], [5.326897, 2.427418, 5.347252], [1.776778, 4.936195, 14.137537], [3.558262, 6.506016, 15.267162], [1.770283, 8.094094, 15.820416], [1.767246, 5.656911, 16.684193], [3.549354, 7.311082, 17.536577], [5.37245, 4.018104, -0.026243], [7.159574, 5.605447, 0.764103], [1.785452, 7.255324, 1.627537], [1.819103, 4.818189, 2.433771], [7.158306, 6.391541, 3.052557], [7.155058, 3.932655, 4.201373], [3.56654, 6.475416, 13.004879], [1.779743, 8.062711, 12.471091], [1.780926, 5.630439, 11.58168], [3.569906, 7.271897, 10.737869], [7.145821, 4.855476, 9.996511], [1.777315, 6.461219, 9.178804], [3.57203, 8.059621, 8.3596], [7.149811, 5.640645, 7.61757], [1.77433, 7.27913, 6.760291], [1.813873, 4.844669, 5.943031], [7.151428, 6.412506, 5.328049]]}}, {"cell": "Σ5(210) tilt boundary with one Mo", "site": "in place of one Cu, 0.4 Å from site 2, 15 neighbours at 2.52–3.16 Å and the next at 3.58, +0.7 µB", "energy_from_the_grain_eV": -0.513, "dft_version": "0.2.0", "k_mesh": [5, 4, 2], "energy_eV": -581876.2192768421, "stress_GPa": [[1.0904, -0.009, -0.0811], [-0.009, 1.375, -0.552], [-0.0811, -0.552, 0.332]], "total_site_moment_bohr_magnetons": 0.88, "start_made_by": "relaxation in the learned potential PET-OMat", "start_angstrom": {"symbols": ["Cu", "Cu", "Cu", "Cu", "Cu", "Cu", "Cu", "Cu", "Cu", "Cu", "Cu", "Cu", "Cu", "Cu", "Cu", "Cu", "Cu", "Cu", "Cu", "Cu", "Cu", "Cu", "Cu", "Cu", "Cu", "Cu", "Cu", "Cu", "Cu", "Cu", "Cu", "Cu", "Cu", "Cu", "Cu", "Cu", "Cu", "Cu", "Cu", "Cu", "Cu", "Cu", "Cu", "Cu", "Cu", "Cu", "Cu", "Cu", "Cu", "Cu", "Cu", "Cu", "Cu", "Cu", "Cu", "Cu", "Cu", "Cu", "Cu", "Cu", "Cu", "Cu", "Cu", "Cu", "Cu", "Cu", "Cu", "Cu", "Cu", "Cu", "Cu", "Cu", "Cu", "Cu", "Cu", "Cu", "Cu", "Cu", "Cu", "Cu", "Cu", "Cu", "Cu", "Cu", "Cu", "Cu", "Mo", "Cu"], "cell": [[7.1536, 0.0, 0.0], [0.0, 7.997968, 0.0], [1.758593, 0.866447, 18.300013]], "positions": [[3.566008, 0.941344, 14.139289], [5.346177, 2.390438, 15.278776], [3.557449, 3.976357, 15.79834], [3.555975, 1.526447, 16.703063], [5.341548, 3.165166, 17.545779], [7.160818, -0.133359, 0.019744], [1.795059, 1.440942, 0.788565], [3.572882, 3.081056, 1.618827], [3.574058, 0.631761, 2.491789], [1.793891, 2.193848, 3.078443], [1.789605, 7.835794, 4.204366], [5.356724, 2.581634, 13.014792], [3.567009, 4.170226, 12.455162], [3.570265, 1.744056, 11.583519], [5.358469, 3.391462, 10.734256], [1.782306, 0.984107, 9.99778], [3.566642, 2.597852, 9.171253], [5.360277, 4.202885, 8.339642], [1.784104, 1.784375, 7.616662], [3.569793, 3.426459, 6.730984], [3.563131, 0.9962, 5.888079], [1.786251, 2.535084, 5.327457], [5.351024, 4.938172, 14.144297], [7.133467, 6.389926, 15.2944], [5.345258, 7.974941, 15.798776], [5.342955, 5.530539, 16.713958], [7.132307, 7.168577, 17.568461], [1.795858, 3.877531, 0.025923], [3.57766, 5.456072, 0.813753], [5.371055, 7.080076, 1.682156], [5.370108, 4.654181, 2.457763], [3.561024, 6.193449, 3.138917], [3.642032, 3.825469, 4.139294], [7.146824, 6.576093, 13.029786], [5.355726, 8.165124, 12.459714], [5.358004, 5.737767, 11.591447], [7.152262, 7.381601, 10.753421], [3.567225, 4.978788, 9.976549], [5.359698, 6.577888, 9.19484], [7.166837, 8.197121, 8.381571], [3.565391, 5.775896, 7.579988], [5.3631, 7.468416, 6.86276], [5.362926, 4.929782, 5.804743], [3.719755, 6.659384, 5.360789], [7.136665, 0.941457, 14.139444], [1.769483, 2.389495, 15.275995], [7.13551, 3.975816, 15.795343], [7.134131, 1.522688, 16.700086], [1.768943, 3.165409, 17.544623], [3.58521, -0.133014, 0.020158], [5.372643, 1.437802, 0.778756], [7.169387, 3.080549, 1.618749], [7.166168, 0.631915, 2.492202], [5.37042, 2.252162, 3.038551], [5.36714, 8.049819, 4.178367], [1.780172, 2.583157, 13.010701], [7.145064, 4.170332, 12.455183], [7.144605, 1.74428, 11.583225], [1.781429, 3.396846, 10.722935], [5.359097, 0.974802, 9.995933], [7.152936, 2.598061, 9.170601], [1.784628, 4.21236, 8.282305], [5.36111, 1.801388, 7.635616], [7.155069, 3.426486, 6.730811], [7.163184, 0.994857, 5.887558], [5.363728, 2.489955, 5.330516], [1.774617, 4.939601, 14.139873], [3.558204, 6.389928, 15.290556], [1.770394, 7.974837, 15.794707], [1.770161, 5.531231, 16.712255], [3.555048, 7.168328, 17.562869], [5.373234, 3.872397, 0.005394], [7.166803, 5.455706, 0.813367], [1.794457, 7.071715, 1.655996], [1.792944, 4.614901, 2.570893], [7.179829, 6.194002, 3.138166], [7.091334, 3.826394, 4.139886], [3.566502, 6.575252, 13.026841], [1.779214, 8.17064, 12.466414], [1.779848, 5.739155, 11.583507], [3.564546, 7.381823, 10.752191], [7.150682, 4.978641, 9.975845], [1.783168, 6.580518, 9.175353], [3.55521, 8.197194, 8.380397], [7.156958, 5.775744, 7.580709], [1.785806, 7.417902, 6.75571], [1.788661, 5.074014, 5.532765], [7.008916, 6.656157, 5.360456]]}, "relaxed_by_dft_angstrom": {"symbols": ["Cu", "Cu", "Cu", "Cu", "Cu", "Cu", "Cu", "Cu", "Cu", "Cu", "Cu", "Cu", "Cu", "Cu", "Cu", "Cu", "Cu", "Cu", "Cu", "Cu", "Cu", "Cu", "Cu", "Cu", "Cu", "Cu", "Cu", "Cu", "Cu", "Cu", "Cu", "Cu", "Cu", "Cu", "Cu", "Cu", "Cu", "Cu", "Cu", "Cu", "Cu", "Cu", "Cu", "Cu", "Cu", "Cu", "Cu", "Cu", "Cu", "Cu", "Cu", "Cu", "Cu", "Cu", "Cu", "Cu", "Cu", "Cu", "Cu", "Cu", "Cu", "Cu", "Cu", "Cu", "Cu", "Cu", "Cu", "Cu", "Cu", "Cu", "Cu", "Cu", "Cu", "Cu", "Cu", "Cu", "Cu", "Cu", "Cu", "Cu", "Cu", "Cu", "Cu", "Cu", "Cu", "Cu", "Mo", "Cu"], "cell": [[7.1536, 0.0, 0.0], [0.0, 7.997968, 0.0], [1.758593, 0.866447, 18.300013]], "positions": [[3.567764, 0.935157, 14.137961], [5.349014, 2.389247, 15.276178], [3.557307, 3.975924, 15.802264], [3.557037, 1.528835, 16.700454], [5.341748, 3.166235, 17.543181], [7.162346, -0.133224, 0.020946], [1.795517, 1.444198, 0.784984], [3.577962, 3.079855, 1.614398], [3.574199, 0.631383, 2.479375], [1.79341, 2.201801, 3.071441], [1.788208, 7.868542, 4.20671], [5.356024, 2.578717, 13.014532], [3.566367, 4.166044, 12.444428], [3.570204, 1.743196, 11.58066], [5.357839, 3.387128, 10.730958], [1.78156, 0.98815, 10.002482], [3.567571, 2.600106, 9.166503], [5.360053, 4.205777, 8.328162], [1.783274, 1.79087, 7.622139], [3.565343, 3.424688, 6.731708], [3.578997, 1.005723, 5.913531], [1.783633, 2.508843, 5.324131], [5.353029, 4.936436, 14.139307], [7.134251, 6.394811, 15.293611], [5.345378, 7.97521, 15.813684], [5.343305, 5.53276, 16.710862], [7.133493, 7.168243, 17.571174], [1.796426, 3.879658, 0.016775], [3.579941, 5.458788, 0.819312], [5.370357, 7.076059, 1.688303], [5.370203, 4.655048, 2.459624], [3.547462, 6.187806, 3.153853], [3.632683, 3.802596, 4.120777], [7.145994, 6.568493, 13.031], [5.355664, 8.162706, 12.449366], [5.359393, 5.732623, 11.593474], [7.154117, 7.379086, 10.756013], [3.568666, 4.97759, 9.97721], [5.359811, 6.579358, 9.202852], [7.168433, 8.194548, 8.385419], [3.563123, 5.779139, 7.584113], [5.362905, 7.455967, 6.870141], [5.358534, 4.93806, 5.801248], [3.715432, 6.680978, 5.366661], [7.135595, 0.934034, 14.137414], [1.767306, 2.388127, 15.27513], [7.135717, 3.97832, 15.808379], [7.134065, 1.522612, 16.70033], [1.770182, 3.166503, 17.542911], [3.584263, -0.133299, 0.019657], [5.372625, 1.439161, 0.774705], [7.164602, 3.08029, 1.613976], [7.166449, 0.632518, 2.478869], [5.370806, 2.247576, 3.037518], [5.367314, 8.043321, 4.170449], [1.781711, 2.575874, 13.013009], [7.146923, 4.164616, 12.44615], [7.145348, 1.743478, 11.583154], [1.782746, 3.395737, 10.727531], [5.359917, 0.975511, 9.996436], [7.151865, 2.601176, 9.168042], [1.78487, 4.21596, 8.292597], [5.361323, 1.797254, 7.636483], [7.157811, 3.427699, 6.732816], [7.145581, 1.001628, 5.912065], [5.364418, 2.504905, 5.328343], [1.773525, 4.937887, 14.137259], [3.558842, 6.393085, 15.289603], [1.771142, 7.976404, 15.81273], [1.770521, 5.532528, 16.708724], [3.554887, 7.167101, 17.567352], [5.373035, 3.876709, 0.004028], [7.164669, 5.457899, 0.817623], [1.794936, 7.073411, 1.662719], [1.792189, 4.614736, 2.530414], [7.192768, 6.190423, 3.150302], [7.097293, 3.809491, 4.12312], [3.568707, 6.566999, 13.027655], [1.780191, 8.16522, 12.461885], [1.779225, 5.740659, 11.583657], [3.563112, 7.378949, 10.754196], [7.14971, 4.976281, 9.975705], [1.783419, 6.582121, 9.177088], [3.552711, 8.195306, 8.384543], [7.159323, 5.778768, 7.584207], [1.784742, 7.433448, 6.755363], [1.791003, 5.06774, 5.530288], [7.010831, 6.6723, 5.365344]]}}, {"cell": "Σ5(210) tilt boundary with one Mo", "site": "in place of one Cu, 0.3 Å from site 2, 11 neighbours at 2.52–2.80 Å and the next at 3.11", "energy_from_the_grain_eV": -0.496, "dft_version": "0.2.0", "k_mesh": [5, 4, 2], "energy_eV": -581876.2021466027, "stress_GPa": [[1.0812, -0.0066, -0.0804], [-0.0066, 1.5691, 0.5439], [-0.0804, 0.5439, 0.2032]], "total_site_moment_bohr_magnetons": 0.11, "start_made_by": "relaxation in the learned potential PET-OMat", "start_angstrom": {"symbols": ["Cu", "Cu", "Cu", "Cu", "Cu", "Cu", "Cu", "Cu", "Cu", "Cu", "Cu", "Cu", "Cu", "Cu", "Cu", "Cu", "Cu", "Cu", "Cu", "Cu", "Cu", "Cu", "Cu", "Cu", "Cu", "Cu", "Cu", "Cu", "Cu", "Cu", "Cu", "Cu", "Cu", "Cu", "Cu", "Cu", "Cu", "Cu", "Cu", "Cu", "Cu", "Cu", "Cu", "Cu", "Cu", "Cu", "Cu", "Cu", "Cu", "Cu", "Cu", "Cu", "Mo", "Cu", "Cu", "Cu", "Cu", "Cu", "Cu", "Cu", "Cu", "Cu", "Cu", "Cu", "Cu", "Cu", "Cu", "Cu", "Cu", "Cu", "Cu", "Cu", "Cu", "Cu", "Cu", "Cu", "Cu", "Cu", "Cu", "Cu", "Cu", "Cu", "Cu", "Cu", "Cu", "Cu", "Cu", "Cu"], "cell": [[7.1536, 0.0, 0.0], [0.0, 7.997968, 0.0], [1.758593, 0.866447, 18.300013]], "positions": [[3.558824, 0.975819, 14.144374], [5.345778, 2.619972, 15.25181], [3.555504, 4.213274, 15.816015], [3.554952, 1.790178, 16.700231], [5.344261, 3.433828, 17.516563], [7.161713, 0.176924, 0.077559], [1.79772, 1.743133, 0.796137], [3.583986, 3.432851, 1.543228], [3.583899, 0.907428, 2.550215], [1.922638, 2.609967, 3.036405], [1.851152, 7.879512, 4.227561], [5.355683, 2.403635, 12.992541], [3.566924, 3.991759, 12.49854], [3.56739, 1.54783, 11.571275], [5.358403, 3.179637, 10.728968], [1.780123, 0.753127, 9.984618], [3.570753, 2.346196, 9.157659], [5.359672, 3.934239, 8.345106], [1.777557, 1.521289, 7.584754], [3.572975, 3.14385, 6.723965], [3.574642, 0.711022, 5.920832], [1.7767, 2.264612, 5.275936], [5.351888, 4.974462, 14.146232], [7.135869, 6.631418, 15.258065], [5.346014, 8.217988, 15.827062], [5.345451, 5.783503, 16.682907], [7.137375, 7.445354, 17.537298], [1.785962, 4.163096, -0.010509], [3.584737, 5.75766, 0.752649], [5.371381, 7.384308, 1.644825], [5.374593, 4.957177, 2.499146], [3.582563, 6.474497, 3.058476], [3.579643, 4.053839, 4.206463], [7.143981, 6.405802, 12.997738], [5.355741, 7.991368, 12.495414], [5.356207, 5.544775, 11.579135], [7.146354, 7.180261, 10.730045], [3.570202, 4.746608, 9.992549], [5.360435, 6.341321, 9.172125], [7.148473, 7.944542, 8.338142], [3.572136, 5.508054, 7.610762], [5.370383, 7.142164, 6.769933], [5.371789, 4.69527, 5.886784], [3.574703, 6.304338, 5.348091], [7.144812, 0.976099, 14.144358], [1.768884, 2.623251, 15.258776], [7.137739, 4.213626, 15.816363], [7.135353, 1.789534, 16.699608], [1.767547, 3.433813, 17.537829], [3.585517, 0.164006, 0.017551], [5.371814, 1.743224, 0.796236], [7.161173, 3.39642, 1.631676], [7.159073, 1.02326, 2.749817], [5.243953, 2.610605, 3.037263], [5.308509, 7.878275, 4.227895], [1.778824, 2.40762, 12.996025], [7.144128, 3.992026, 12.497191], [7.145883, 1.548221, 11.571333], [1.780638, 3.17947, 10.728874], [5.359901, 0.753191, 9.985235], [7.147848, 2.345529, 9.158864], [1.784028, 3.934443, 8.344601], [5.367161, 1.521915, 7.585575], [7.150543, 3.134343, 6.740916], [7.152058, 0.685306, 5.802348], [5.371023, 2.265442, 5.277551], [1.774207, 4.979712, 14.144167], [3.555307, 6.630306, 15.259132], [1.769841, 8.221962, 15.850344], [1.768026, 5.787774, 16.686376], [3.551662, 7.446033, 17.537659], [5.384654, 4.162739, -0.010264], [7.162047, 5.744041, 0.769136], [1.79628, 7.385625, 1.645572], [1.791072, 4.95702, 2.499031], [7.160201, 6.494, 3.061938], [7.156377, 3.874097, 4.179578], [3.567113, 6.406231, 12.999226], [1.778368, 7.992784, 12.495004], [1.780081, 5.544707, 11.577438], [3.569489, 7.179253, 10.73365], [7.146414, 4.748889, 9.990898], [1.78146, 6.341505, 9.17193], [3.571951, 7.940409, 8.358173], [7.149075, 5.509977, 7.604439], [1.776474, 7.141617, 6.769631], [1.777924, 4.695077, 5.885002], [7.150625, 6.262393, 5.320106]]}, "relaxed_by_dft_angstrom": {"symbols": ["Cu", "Cu", "Cu", "Cu", "Cu", "Cu", "Cu", "Cu", "Cu", "Cu", "Cu", "Cu", "Cu", "Cu", "Cu", "Cu", "Cu", "Cu", "Cu", "Cu", "Cu", "Cu", "Cu", "Cu", "Cu", "Cu", "Cu", "Cu", "Cu", "Cu", "Cu", "Cu", "Cu", "Cu", "Cu", "Cu", "Cu", "Cu", "Cu", "Cu", "Cu", "Cu", "Cu", "Cu", "Cu", "Cu", "Cu", "Cu", "Cu", "Cu", "Cu", "Cu", "Mo", "Cu", "Cu", "Cu", "Cu", "Cu", "Cu", "Cu", "Cu", "Cu", "Cu", "Cu", "Cu", "Cu", "Cu", "Cu", "Cu", "Cu", "Cu", "Cu", "Cu", "Cu", "Cu", "Cu", "Cu", "Cu", "Cu", "Cu", "Cu", "Cu", "Cu", "Cu", "Cu", "Cu", "Cu", "Cu"], "cell": [[7.1536, 0.0, 0.0], [0.0, 7.997968, 0.0], [1.758593, 0.866447, 18.300013]], "positions": [[3.561873, 0.973435, 14.150504], [5.346564, 2.60958, 15.255769], [3.554415, 4.20875, 15.81903], [3.554808, 1.787927, 16.703082], [5.344946, 3.432755, 17.512992], [7.161259, 0.177362, 0.065316], [1.794125, 1.743818, 0.795611], [3.583933, 3.417312, 1.54281], [3.579719, 0.912831, 2.541766], [1.916339, 2.622889, 3.038066], [1.844179, 7.864157, 4.24105], [5.355091, 2.412389, 12.998515], [3.565277, 3.99538, 12.481299], [3.568637, 1.549333, 11.577027], [5.358751, 3.179939, 10.729575], [1.780819, 0.755218, 9.989636], [3.571589, 2.34584, 9.159498], [5.359827, 3.933511, 8.342819], [1.780556, 1.524559, 7.584415], [3.571785, 3.141729, 6.719643], [3.574992, 0.713024, 5.917844], [1.764764, 2.26066, 5.269756], [5.350229, 4.97284, 14.144403], [7.134907, 6.628096, 15.258532], [5.346869, 8.212624, 15.845176], [5.34635, 5.779981, 16.682804], [7.136479, 7.442405, 17.540974], [1.783695, 4.157495, -0.013598], [3.584904, 5.748826, 0.751476], [5.373982, 7.380778, 1.64405], [5.360706, 4.958741, 2.474026], [3.583362, 6.487809, 3.059998], [3.581252, 4.048183, 4.214928], [7.145743, 6.407905, 13.00002], [5.356094, 7.994609, 12.494108], [5.355613, 5.548789, 11.579066], [7.146324, 7.179921, 10.73212], [3.570281, 4.746067, 9.989281], [5.36183, 6.343401, 9.171021], [7.150152, 7.946675, 8.343754], [3.572256, 5.512107, 7.613529], [5.367323, 7.146006, 6.771641], [5.371868, 4.696746, 5.901939], [3.576609, 6.301313, 5.348656], [7.14094, 0.973674, 14.145544], [1.769282, 2.618747, 15.258092], [7.13949, 4.210313, 15.817212], [7.135958, 1.787234, 16.70047], [1.767149, 3.433709, 17.536269], [3.585533, 0.164002, 0.025454], [5.374682, 1.74384, 0.793753], [7.159271, 3.405929, 1.635378], [7.162162, 1.01017, 2.736848], [5.248063, 2.616499, 3.039324], [5.314266, 7.871667, 4.23954], [1.779606, 2.411734, 12.998145], [7.145761, 3.995219, 12.482422], [7.145126, 1.551005, 11.57446], [1.780685, 3.177424, 10.72621], [5.35964, 0.753569, 9.991515], [7.147305, 2.344822, 9.157878], [1.783577, 3.933484, 8.342167], [5.364696, 1.524071, 7.587249], [7.1518, 3.134519, 6.737578], [7.151487, 0.686937, 5.831872], [5.382834, 2.264844, 5.274466], [1.776187, 4.981261, 14.140298], [3.557928, 6.625154, 15.261409], [1.769612, 8.218774, 15.851136], [1.768098, 5.789716, 16.68148], [3.553057, 7.443147, 17.540397], [5.387204, 4.157418, -0.01379], [7.161798, 5.747319, 0.763876], [1.79273, 7.378969, 1.641646], [1.804641, 4.961524, 2.478157], [7.158822, 6.471307, 3.064866], [7.153609, 3.90551, 4.18132], [3.56539, 6.410805, 13.002199], [1.778141, 7.995521, 12.487465], [1.780888, 5.548304, 11.571487], [3.569729, 7.179253, 10.732621], [7.146562, 4.748709, 9.987505], [1.78014, 6.344151, 9.168027], [3.570568, 7.943948, 8.35794], [7.149555, 5.514359, 7.60253], [1.779913, 7.143691, 6.768439], [1.777576, 4.696746, 5.895444], [7.149649, 6.27094, 5.321451]]}}, {"cell": "clean Σ9(221) tilt boundary", "dft_version": "0.2.0", "k_mesh": [4, 4, 2], "energy_eV": -636592.3994712739, "stress_GPa": [[0.9708, -0.0, -0.0], [-0.0, -0.3315, -0.0619], [-0.0, -0.0619, -0.0917]], "total_site_moment_bohr_magnetons": 0.0, "start_made_by": "relaxation in the learned potential PET-OMat", "start_angstrom": {"symbols": ["Cu", "Cu", "Cu", "Cu", "Cu", "Cu", "Cu", "Cu", "Cu", "Cu", "Cu", "Cu", "Cu", "Cu", "Cu", "Cu", "Cu", "Cu", "Cu", "Cu", "Cu", "Cu", "Cu", "Cu", "Cu", "Cu", "Cu", "Cu", "Cu", "Cu", "Cu", "Cu", "Cu", "Cu", "Cu", "Cu", "Cu", "Cu", "Cu", "Cu", "Cu", "Cu", "Cu", "Cu", "Cu", "Cu", "Cu", "Cu", "Cu", "Cu", "Cu", "Cu", "Cu", "Cu", "Cu", "Cu", "Cu", "Cu", "Cu", "Cu", "Cu", "Cu", "Cu", "Cu", "Cu", "Cu", "Cu", "Cu", "Cu", "Cu", "Cu", "Cu", "Cu", "Cu", "Cu", "Cu", "Cu", "Cu", "Cu", "Cu", "Cu", "Cu", "Cu", "Cu", "Cu", "Cu", "Cu", "Cu", "Cu", "Cu", "Cu", "Cu", "Cu", "Cu", "Cu", "Cu"], "cell": [[7.587539, -0.0, -0.0], [-0.0, 7.587539, -0.0], [-0.0, 2.402721, 19.598203]], "positions": [[5.68812, 9.375625, 15.15162], [6.95271, 3.921961, 15.783178], [5.68812, 6.052104, 16.300645], [6.95271, 8.132839, 16.919518], [5.68812, 2.650113, 17.546011], [6.95271, 4.77967, 18.116128], [5.68812, 6.873918, 18.711357], [6.95271, 8.972831, 19.317715], [0.629761, 1.107482, 0.306869], [1.894351, 3.206395, 0.913228], [0.629761, 5.300643, 1.508456], [1.894351, 7.430201, 2.078573], [0.629761, 1.947474, 2.705067], [1.894351, 4.02821, 3.323939], [0.629761, 6.158352, 3.841406], [1.894351, 0.704688, 4.472964], [6.95271, 7.332763, 14.467547], [6.95271, 3.095107, 13.490438], [5.68812, 5.159107, 13.942937], [0.629761, 6.926762, 12.363475], [6.95271, 8.973816, 11.868933], [0.629761, 3.618457, 11.425226], [6.95271, 5.651525, 10.679329], [0.629761, 7.741264, 10.023437], [6.95271, 2.33905, 9.601147], [0.629761, 4.428788, 8.945255], [6.95271, 6.461857, 8.199358], [0.629761, 1.106497, 7.755652], [6.95271, 3.153552, 7.26111], [1.894351, 4.921206, 5.681647], [0.629761, 6.985206, 6.134146], [0.629761, 2.74755, 5.157038], [0.629761, 9.375625, 15.15162], [1.894351, 3.921961, 15.783178], [0.629761, 6.052104, 16.300645], [1.894351, 8.132839, 16.919518], [0.629761, 2.650113, 17.546011], [1.894351, 4.77967, 18.116128], [0.629761, 6.873918, 18.711357], [1.894351, 8.972831, 19.317715], [3.15894, 1.107482, 0.306869], [4.42353, 3.206395, 0.913228], [3.15894, 5.300643, 1.508456], [4.42353, 7.430201, 2.078573], [3.15894, 1.947474, 2.705067], [4.42353, 4.02821, 3.323939], [3.15894, 6.158352, 3.841406], [4.42353, 0.704688, 4.472964], [1.894351, 7.332763, 14.467547], [1.894351, 3.095107, 13.490438], [0.629761, 5.159107, 13.942937], [3.15894, 6.926762, 12.363475], [1.894351, 8.973816, 11.868933], [3.15894, 3.618457, 11.425226], [1.894351, 5.651525, 10.679329], [3.15894, 7.741264, 10.023437], [1.894351, 2.33905, 9.601147], [3.15894, 4.428788, 8.945255], [1.894351, 6.461857, 8.199358], [3.15894, 1.106497, 7.755652], [1.894351, 3.153552, 7.26111], [4.42353, 4.921206, 5.681647], [3.15894, 6.985206, 6.134146], [3.15894, 2.74755, 5.157038], [3.15894, 9.375625, 15.15162], [4.42353, 3.921961, 15.783178], [3.15894, 6.052104, 16.300645], [4.42353, 8.132839, 16.919518], [3.15894, 2.650113, 17.546011], [4.42353, 4.77967, 18.116128], [3.15894, 6.873918, 18.711357], [4.42353, 8.972831, 19.317715], [5.68812, 1.107482, 0.306869], [6.95271, 3.206395, 0.913228], [5.68812, 5.300643, 1.508456], [6.95271, 7.430201, 2.078573], [5.68812, 1.947474, 2.705067], [6.95271, 4.02821, 3.323939], [5.68812, 6.158352, 3.841406], [6.95271, 0.704688, 4.472964], [4.42353, 7.332763, 14.467547], [4.42353, 3.095107, 13.490438], [3.15894, 5.159107, 13.942937], [5.68812, 6.926762, 12.363475], [4.42353, 8.973816, 11.868933], [5.68812, 3.618457, 11.425226], [4.42353, 5.651525, 10.679329], [5.68812, 7.741264, 10.023437], [4.42353, 2.33905, 9.601147], [5.68812, 4.428788, 8.945255], [4.42353, 6.461857, 8.199358], [5.68812, 1.106497, 7.755652], [4.42353, 3.153552, 7.26111], [6.95271, 4.921206, 5.681647], [5.68812, 6.985206, 6.134146], [5.68812, 2.74755, 5.157038]]}, "relaxed_by_dft_angstrom": {"symbols": ["Cu", "Cu", "Cu", "Cu", "Cu", "Cu", "Cu", "Cu", "Cu", "Cu", "Cu", "Cu", "Cu", "Cu", "Cu", "Cu", "Cu", "Cu", "Cu", "Cu", "Cu", "Cu", "Cu", "Cu", "Cu", "Cu", "Cu", "Cu", "Cu", "Cu", "Cu", "Cu", "Cu", "Cu", "Cu", "Cu", "Cu", "Cu", "Cu", "Cu", "Cu", "Cu", "Cu", "Cu", "Cu", "Cu", "Cu", "Cu", "Cu", "Cu", "Cu", "Cu", "Cu", "Cu", "Cu", "Cu", "Cu", "Cu", "Cu", "Cu", "Cu", "Cu", "Cu", "Cu", "Cu", "Cu", "Cu", "Cu", "Cu", "Cu", "Cu", "Cu", "Cu", "Cu", "Cu", "Cu", "Cu", "Cu", "Cu", "Cu", "Cu", "Cu", "Cu", "Cu", "Cu", "Cu", "Cu", "Cu", "Cu", "Cu", "Cu", "Cu", "Cu", "Cu", "Cu", "Cu"], "cell": [[7.587539, 0.0, 0.0], [0.0, 7.587539, 0.0], [0.0, 2.402721, 19.598203]], "positions": [[5.68812, 9.375625, 15.15162], [6.95271, 3.921961, 15.783178], [5.68812, 6.052104, 16.300645], [6.95271, 8.132839, 16.919518], [5.68812, 2.650113, 17.546011], [6.95271, 4.77967, 18.116128], [5.68812, 6.873918, 18.711357], [6.95271, 8.972831, 19.317715], [0.629761, 1.107482, 0.306869], [1.894351, 3.206395, 0.913228], [0.629761, 5.300643, 1.508456], [1.894351, 7.430201, 2.078573], [0.629761, 1.947474, 2.705067], [1.894351, 4.02821, 3.323939], [0.629761, 6.158352, 3.841406], [1.894351, 0.704688, 4.472964], [6.95271, 7.332763, 14.467547], [6.95271, 3.095107, 13.490438], [5.68812, 5.159107, 13.942937], [0.629761, 6.926762, 12.363475], [6.95271, 8.973816, 11.868933], [0.629761, 3.618457, 11.425226], [6.95271, 5.651525, 10.679329], [0.629761, 7.741264, 10.023437], [6.95271, 2.33905, 9.601147], [0.629761, 4.428788, 8.945255], [6.95271, 6.461857, 8.199358], [0.629761, 1.106497, 7.755652], [6.95271, 3.153552, 7.26111], [1.894351, 4.921206, 5.681647], [0.629761, 6.985206, 6.134146], [0.629761, 2.74755, 5.157038], [0.629761, 9.375625, 15.15162], [1.894351, 3.921961, 15.783178], [0.629761, 6.052104, 16.300645], [1.894351, 8.132839, 16.919518], [0.629761, 2.650113, 17.546011], [1.894351, 4.77967, 18.116128], [0.629761, 6.873918, 18.711357], [1.894351, 8.972831, 19.317715], [3.15894, 1.107482, 0.306869], [4.42353, 3.206395, 0.913228], [3.15894, 5.300643, 1.508456], [4.42353, 7.430201, 2.078573], [3.15894, 1.947474, 2.705067], [4.42353, 4.02821, 3.323939], [3.15894, 6.158352, 3.841406], [4.42353, 0.704688, 4.472964], [1.894351, 7.332763, 14.467547], [1.894351, 3.095107, 13.490438], [0.629761, 5.159107, 13.942937], [3.15894, 6.926762, 12.363475], [1.894351, 8.973816, 11.868933], [3.15894, 3.618457, 11.425226], [1.894351, 5.651525, 10.679329], [3.15894, 7.741264, 10.023437], [1.894351, 2.33905, 9.601147], [3.15894, 4.428788, 8.945255], [1.894351, 6.461857, 8.199358], [3.15894, 1.106497, 7.755652], [1.894351, 3.153552, 7.26111], [4.42353, 4.921206, 5.681647], [3.15894, 6.985206, 6.134146], [3.15894, 2.74755, 5.157038], [3.15894, 9.375625, 15.15162], [4.42353, 3.921961, 15.783178], [3.15894, 6.052104, 16.300645], [4.42353, 8.132839, 16.919518], [3.15894, 2.650113, 17.546011], [4.42353, 4.77967, 18.116128], [3.15894, 6.873918, 18.711357], [4.42353, 8.972831, 19.317715], [5.68812, 1.107482, 0.306869], [6.95271, 3.206395, 0.913228], [5.68812, 5.300643, 1.508456], [6.95271, 7.430201, 2.078573], [5.68812, 1.947474, 2.705067], [6.95271, 4.02821, 3.323939], [5.68812, 6.158352, 3.841406], [6.95271, 0.704688, 4.472964], [4.42353, 7.332763, 14.467547], [4.42353, 3.095107, 13.490438], [3.15894, 5.159107, 13.942937], [5.68812, 6.926762, 12.363475], [4.42353, 8.973816, 11.868933], [5.68812, 3.618457, 11.425226], [4.42353, 5.651525, 10.679329], [5.68812, 7.741264, 10.023437], [4.42353, 2.33905, 9.601147], [5.68812, 4.428788, 8.945255], [4.42353, 6.461857, 8.199358], [5.68812, 1.106497, 7.755652], [4.42353, 3.153552, 7.26111], [6.95271, 4.921206, 5.681647], [5.68812, 6.985206, 6.134146], [5.68812, 2.74755, 5.157038]]}}, {"cell": "Σ9(221) tilt boundary with one Mo", "site": "in place of one Cu, 0.3 Å from site 3, with like sites only 2.53 Å apart, 11 neighbours at 2.41–2.75 Å and the next at 3.19, +0.5 µB", "energy_from_the_grain_eV": -0.172, "dft_version": "0.2.0", "k_mesh": [4, 4, 2], "energy_eV": -634927.0479822472, "stress_GPa": [[0.3989, -0.0, -0.0], [-0.0, -0.9484, -0.2243], [-0.0, -0.2243, -0.6515]], "total_site_moment_bohr_magnetons": 0.64, "start_made_by": "relaxation in the learned potential PET-OMat", "start_angstrom": {"symbols": ["Cu", "Cu", "Cu", "Cu", "Cu", "Cu", "Cu", "Cu", "Cu", "Cu", "Cu", "Cu", "Cu", "Cu", "Cu", "Cu", "Cu", "Cu", "Cu", "Cu", "Cu", "Cu", "Cu", "Cu", "Cu", "Cu", "Cu", "Cu", "Cu", "Cu", "Cu", "Cu", "Cu", "Cu", "Cu", "Cu", "Cu", "Cu", "Cu", "Cu", "Cu", "Cu", "Cu", "Cu", "Cu", "Cu", "Cu", "Cu", "Cu", "Cu", "Cu", "Cu", "Cu", "Cu", "Cu", "Cu", "Cu", "Cu", "Cu", "Cu", "Cu", "Cu", "Cu", "Cu", "Cu", "Cu", "Cu", "Cu", "Cu", "Cu", "Cu", "Cu", "Cu", "Cu", "Cu", "Cu", "Cu", "Cu", "Cu", "Cu", "Cu", "Cu", "Cu", "Cu", "Mo", "Cu", "Cu", "Cu", "Cu", "Cu", "Cu", "Cu", "Cu", "Cu", "Cu", "Cu"], "cell": [[7.587539, 0.0, 0.0], [0.0, 7.587539, 0.0], [0.0, 2.402721, 19.598203]], "positions": [[5.664914, 9.410582, 15.095088], [6.95871, 3.930868, 15.810863], [5.691108, 6.103105, 16.356341], [6.951012, 8.182267, 16.898797], [5.690502, 2.672157, 17.555826], [6.957831, 4.80836, 18.130437], [5.690637, 6.916311, 18.72229], [6.954774, 8.999927, 19.323171], [0.630705, 1.129993, 0.318012], [1.894492, 3.236022, 0.912743], [0.630705, 5.326791, 1.507389], [1.895046, 7.448965, 2.09001], [0.630705, 1.970217, 2.699591], [1.894643, 4.057412, 3.318741], [0.630705, 6.168591, 3.849899], [1.895134, 0.72411, 4.4737], [6.964598, 7.395983, 14.425645], [6.938998, 3.132405, 13.468103], [5.728868, 5.220155, 14.09389], [0.630705, 6.817196, 12.317916], [6.974905, 8.914613, 11.91112], [0.630705, 3.596849, 11.407262], [6.962694, 5.593823, 10.585679], [0.630705, 7.70818, 10.021362], [6.956711, 2.307461, 9.619027], [0.630705, 4.367851, 8.866137], [6.951138, 6.427616, 8.180481], [0.630705, 1.064423, 7.787399], [6.948818, 3.070501, 7.223948], [1.895142, 4.923458, 5.715662], [0.630705, 6.995165, 6.12334], [0.630705, 2.774793, 5.121426], [0.630705, 9.428987, 15.142392], [1.890239, 3.930868, 15.810863], [0.630705, 6.099255, 16.29604], [1.897937, 8.182267, 16.898797], [0.630705, 2.67442, 17.561298], [1.891118, 4.80836, 18.130437], [0.630705, 6.911197, 18.701463], [1.894175, 8.999927, 19.323171], [3.157659, 1.13042, 0.321184], [4.424474, 3.239691, 0.925584], [3.159489, 5.330099, 1.51554], [4.424474, 7.449897, 2.091883], [3.159364, 1.970881, 2.702375], [4.424474, 4.059288, 3.325849], [3.159172, 6.171915, 3.857763], [4.424474, 0.724084, 4.473208], [1.884351, 7.395983, 14.425645], [1.909951, 3.132405, 13.468103], [0.630705, 5.164597, 13.989401], [3.122749, 6.759765, 12.33956], [1.874044, 8.914613, 11.91112], [3.158371, 3.589558, 11.405372], [1.886254, 5.593823, 10.585679], [3.16598, 7.721306, 10.076465], [1.892238, 2.307461, 9.619027], [3.16522, 4.365955, 8.87877], [1.897811, 6.427616, 8.180481], [3.159347, 1.059702, 7.810475], [1.900131, 3.070501, 7.223948], [4.424474, 4.924464, 5.72245], [3.161217, 7.00297, 6.133872], [3.160144, 2.776174, 5.120302], [3.184035, 9.410582, 15.095088], [4.424474, 3.966359, 15.857389], [3.157841, 6.103105, 16.356341], [4.424474, 8.179138, 16.907545], [3.158446, 2.672157, 17.555826], [4.424474, 4.811007, 18.162182], [3.158312, 6.916311, 18.72229], [4.424474, 9.003962, 19.326533], [5.69129, 1.13042, 0.321184], [6.954457, 3.236022, 0.912743], [5.689459, 5.330099, 1.51554], [6.953903, 7.448965, 2.09001], [5.689585, 1.970881, 2.702375], [6.954306, 4.057412, 3.318741], [5.689777, 6.171915, 3.857763], [6.953815, 0.72411, 4.4737], [4.424474, 7.351347, 14.427598], [4.424474, 3.316904, 13.533925], [3.120081, 5.220155, 14.09389], [5.7262, 6.759765, 12.33956], [4.424474, 8.9177, 12.153594], [5.690578, 3.589558, 11.405372], [4.424474, 5.59685, 10.603632], [5.682969, 7.721306, 10.076465], [4.424474, 2.283108, 9.65896], [5.683729, 4.365955, 8.87877], [4.424474, 6.432897, 8.1926], [5.689602, 1.059702, 7.810475], [4.424474, 3.064196, 7.229089], [6.953806, 4.923458, 5.715662], [5.687732, 7.00297, 6.133872], [5.688805, 2.776174, 5.120302]]}, "relaxed_by_dft_angstrom": {"symbols": ["Cu", "Cu", "Cu", "Cu", "Cu", "Cu", "Cu", "Cu", "Cu", "Cu", "Cu", "Cu", "Cu", "Cu", "Cu", "Cu", "Cu", "Cu", "Cu", "Cu", "Cu", "Cu", "Cu", "Cu", "Cu", "Cu", "Cu", "Cu", "Cu", "Cu", "Cu", "Cu", "Cu", "Cu", "Cu", "Cu", "Cu", "Cu", "Cu", "Cu", "Cu", "Cu", "Cu", "Cu", "Cu", "Cu", "Cu", "Cu", "Cu", "Cu", "Cu", "Cu", "Cu", "Cu", "Cu", "Cu", "Cu", "Cu", "Cu", "Cu", "Cu", "Cu", "Cu", "Cu", "Cu", "Cu", "Cu", "Cu", "Cu", "Cu", "Cu", "Cu", "Cu", "Cu", "Cu", "Cu", "Cu", "Cu", "Cu", "Cu", "Cu", "Cu", "Cu", "Cu", "Mo", "Cu", "Cu", "Cu", "Cu", "Cu", "Cu", "Cu", "Cu", "Cu", "Cu", "Cu"], "cell": [[7.587539, 0.0, 0.0], [0.0, 7.587539, 0.0], [0.0, 2.402721, 19.598203]], "positions": [[5.663301, 9.418085, 15.10243], [6.957937, 3.932691, 15.806699], [5.691473, 6.104401, 16.356128], [6.9522, 8.185989, 16.899974], [5.691172, 2.675296, 17.554993], [6.958804, 4.812442, 18.128841], [5.690732, 6.918995, 18.719442], [6.955089, 9.003037, 19.324428], [0.630705, 1.130455, 0.310474], [1.895285, 3.236019, 0.912643], [0.630705, 5.326934, 1.504484], [1.894081, 7.449564, 2.090349], [0.630705, 1.967171, 2.694421], [1.893639, 4.058427, 3.314815], [0.630705, 6.169011, 3.848189], [1.894955, 0.719858, 4.47095], [6.961924, 7.401019, 14.431742], [6.936839, 3.126994, 13.461579], [5.731846, 5.224722, 14.096828], [0.630705, 6.822836, 12.318181], [6.978461, 8.920215, 11.878817], [0.630705, 3.595052, 11.395761], [6.963292, 5.593978, 10.586432], [0.630705, 7.708874, 10.017657], [6.956584, 2.303254, 9.608134], [0.630705, 4.365205, 8.8677], [6.951364, 6.422799, 8.187323], [0.630705, 1.057938, 7.783417], [6.94967, 3.067113, 7.22066], [1.893726, 4.919002, 5.704563], [0.630705, 6.985261, 6.124734], [0.630705, 2.774806, 5.111322], [0.630705, 9.435085, 15.141552], [1.891011, 3.932691, 15.806699], [0.630705, 6.101192, 16.287987], [1.896749, 8.185989, 16.899974], [0.630705, 2.676903, 17.555129], [1.890144, 4.812442, 18.128841], [0.630705, 6.912136, 18.70181], [1.89386, 9.003037, 19.324428], [3.156623, 1.130845, 0.320438], [4.424474, 3.240698, 0.926575], [3.159594, 5.331384, 1.513955], [4.424474, 7.451213, 2.093256], [3.159408, 1.968927, 2.703741], [4.424474, 4.061358, 3.3222], [3.159087, 6.173265, 3.861889], [4.424474, 0.720283, 4.474298], [1.887024, 7.401019, 14.431742], [1.912109, 3.126994, 13.461579], [0.630705, 5.166442, 13.987972], [3.111214, 6.757128, 12.34197], [1.870487, 8.920215, 11.878817], [3.156831, 3.589858, 11.398643], [1.885657, 5.593978, 10.586432], [3.1691, 7.712533, 10.08331], [1.892365, 2.303254, 9.608134], [3.166918, 4.358148, 8.885761], [1.897585, 6.422799, 8.187323], [3.161515, 1.053533, 7.827228], [1.899279, 3.067113, 7.22066], [4.424474, 4.919867, 5.713799], [3.161645, 7.000841, 6.140964], [3.161408, 2.780132, 5.112959], [3.185648, 9.418085, 15.10243], [4.424474, 3.97442, 15.861484], [3.157476, 6.104401, 16.356128], [4.424474, 8.181584, 16.907436], [3.157776, 2.675296, 17.554993], [4.424474, 4.812746, 18.167531], [3.158217, 6.918995, 18.719442], [4.424474, 9.006471, 19.325794], [5.692325, 1.130845, 0.320438], [6.953664, 3.236019, 0.912643], [5.689355, 5.331384, 1.513955], [6.954868, 7.449564, 2.090349], [5.689541, 1.968927, 2.703741], [6.95531, 4.058427, 3.314815], [5.689862, 6.173265, 3.861889], [6.953994, 0.719858, 4.47095], [4.424474, 7.346852, 14.437488], [4.424474, 3.338014, 13.545994], [3.117102, 5.224722, 14.096828], [5.737735, 6.757128, 12.34197], [4.424474, 8.919199, 12.207091], [5.692117, 3.589858, 11.398643], [4.424474, 5.588973, 10.612423], [5.679848, 7.712533, 10.08331], [4.424474, 2.277965, 9.668129], [5.682031, 4.358148, 8.885761], [4.424474, 6.435461, 8.206684], [5.687433, 1.053533, 7.827228], [4.424474, 3.057701, 7.230605], [6.955223, 4.919002, 5.704563], [5.687304, 7.000841, 6.140964], [5.687541, 2.780132, 5.112959]]}}, {"cell": "Σ9(221) tilt boundary with one Mo", "site": "in place of one Cu, 0.1 Å from site 11, with like sites only 2.51 Å apart, 12 neighbours at 2.55–2.62 Å and the next at 3.47", "energy_from_the_grain_eV": -0.099, "dft_version": "0.2.0", "k_mesh": [4, 4, 2], "energy_eV": -634926.9712806517, "stress_GPa": [[0.1602, -0.0, -0.0], [-0.0, -0.9701, -0.1964], [-0.0, -0.1964, -0.8227]], "total_site_moment_bohr_magnetons": 0.0, "start_made_by": "relaxation in the learned potential PET-OMat", "start_angstrom": {"symbols": ["Cu", "Cu", "Cu", "Cu", "Cu", "Cu", "Cu", "Cu", "Cu", "Cu", "Cu", "Cu", "Cu", "Cu", "Cu", "Cu", "Cu", "Cu", "Cu", "Cu", "Cu", "Cu", "Cu", "Cu", "Cu", "Cu", "Cu", "Cu", "Cu", "Cu", "Cu", "Cu", "Cu", "Cu", "Mo", "Cu", "Cu", "Cu", "Cu", "Cu", "Cu", "Cu", "Cu", "Cu", "Cu", "Cu", "Cu", "Cu", "Cu", "Cu", "Cu", "Cu", "Cu", "Cu", "Cu", "Cu", "Cu", "Cu", "Cu", "Cu", "Cu", "Cu", "Cu", "Cu", "Cu", "Cu", "Cu", "Cu", "Cu", "Cu", "Cu", "Cu", "Cu", "Cu", "Cu", "Cu", "Cu", "Cu", "Cu", "Cu", "Cu", "Cu", "Cu", "Cu", "Cu", "Cu", "Cu", "Cu", "Cu", "Cu", "Cu", "Cu", "Cu", "Cu", "Cu", "Cu"], "cell": [[7.587539, 0.0, 0.0], [0.0, 7.587539, 0.0], [0.0, 2.402721, 19.598203]], "positions": [[5.674796, 9.376936, 15.167476], [6.940807, 3.900575, 15.776638], [5.671162, 6.070208, 16.301047], [6.934535, 8.174654, 16.94251], [5.679533, 2.673476, 17.570787], [6.944195, 4.786773, 18.135922], [5.689806, 6.889636, 18.727021], [6.953863, 8.995521, 19.340384], [0.630705, 1.123688, 0.332433], [1.896135, 3.220132, 0.933018], [0.630705, 5.315208, 1.530238], [1.895962, 7.441144, 2.098629], [0.630705, 1.958574, 2.722321], [1.895502, 4.039672, 3.337581], [0.630705, 6.167727, 3.858929], [1.895622, 0.713194, 4.486657], [6.940685, 7.373892, 14.41294], [6.948431, 3.057788, 13.490192], [5.692866, 5.155087, 13.944771], [0.630705, 6.927106, 12.335312], [6.946279, 8.961503, 11.853992], [0.630705, 3.609496, 11.428785], [6.955872, 5.638407, 10.669567], [0.630705, 7.736801, 10.0111], [6.953631, 2.337399, 9.598488], [0.630705, 4.421586, 8.93601], [6.952901, 6.453666, 8.197257], [0.630705, 1.106024, 7.756447], [6.953439, 3.146424, 7.258709], [1.895158, 4.927288, 5.696401], [0.630705, 6.989534, 6.142057], [0.630705, 2.755769, 5.160584], [0.630705, 9.370371, 15.170486], [1.908141, 3.900575, 15.776638], [0.630705, 6.07279, 16.25307], [1.914413, 8.174654, 16.94251], [0.630705, 2.6736, 17.566581], [1.904753, 4.786773, 18.135922], [0.630705, 6.894901, 18.735587], [1.895086, 8.995521, 19.340384], [3.164066, 1.118256, 0.333041], [4.424474, 3.219219, 0.927152], [3.158912, 5.312528, 1.521069], [4.424474, 7.436294, 2.102794], [3.160471, 1.958864, 2.720148], [4.424474, 4.039906, 3.336578], [3.15929, 6.163138, 3.855416], [4.424474, 0.713792, 4.485539], [1.908264, 7.373892, 14.41294], [1.900518, 3.057788, 13.490192], [0.630705, 5.130754, 13.863986], [3.170635, 6.902771, 12.338461], [1.902669, 8.961503, 11.853992], [3.16006, 3.616912, 11.433173], [1.893076, 5.638407, 10.669567], [3.160972, 7.734461, 10.01711], [1.895318, 2.337399, 9.598488], [3.158433, 4.418353, 8.938354], [1.896048, 6.453666, 8.197257], [3.160216, 1.104283, 7.760773], [1.89551, 3.146424, 7.258709], [4.424474, 4.925462, 5.700643], [3.160694, 6.990236, 6.139311], [3.160365, 2.756117, 5.162062], [3.174153, 9.376936, 15.167476], [4.424474, 3.929597, 15.794347], [3.177787, 6.070208, 16.301047], [4.424474, 8.149981, 16.938401], [3.169415, 2.673476, 17.570787], [4.424474, 4.80011, 18.137719], [3.159143, 6.889636, 18.727021], [4.424474, 8.984582, 19.336082], [5.684883, 1.118256, 0.333041], [6.952813, 3.220132, 0.933018], [5.690036, 5.312528, 1.521069], [6.952986, 7.441144, 2.098629], [5.688477, 1.958864, 2.720148], [6.953446, 4.039672, 3.337581], [5.689659, 6.163138, 3.855416], [6.953327, 0.713194, 4.486657], [4.424474, 7.335224, 14.445877], [4.424474, 3.093445, 13.500031], [3.156083, 5.155087, 13.944771], [5.678313, 6.902771, 12.338461], [4.424474, 8.962874, 11.885412], [5.688889, 3.616912, 11.433173], [4.424474, 5.63592, 10.658384], [5.687977, 7.734461, 10.01711], [4.424474, 2.333748, 9.615946], [5.690515, 4.418353, 8.938354], [4.424474, 6.453392, 8.197311], [5.688733, 1.104283, 7.760773], [4.424474, 3.14302, 7.264877], [6.95379, 4.927288, 5.696401], [5.688254, 6.990236, 6.139311], [5.688583, 2.756117, 5.162062]]}, "relaxed_by_dft_angstrom": {"symbols": ["Cu", "Cu", "Cu", "Cu", "Cu", "Cu", "Cu", "Cu", "Cu", "Cu", "Cu", "Cu", "Cu", "Cu", "Cu", "Cu", "Cu", "Cu", "Cu", "Cu", "Cu", "Cu", "Cu", "Cu", "Cu", "Cu", "Cu", "Cu", "Cu", "Cu", "Cu", "Cu", "Cu", "Cu", "Mo", "Cu", "Cu", "Cu", "Cu", "Cu", "Cu", "Cu", "Cu", "Cu", "Cu", "Cu", "Cu", "Cu", "Cu", "Cu", "Cu", "Cu", "Cu", "Cu", "Cu", "Cu", "Cu", "Cu", "Cu", "Cu", "Cu", "Cu", "Cu", "Cu", "Cu", "Cu", "Cu", "Cu", "Cu", "Cu", "Cu", "Cu", "Cu", "Cu", "Cu", "Cu", "Cu", "Cu", "Cu", "Cu", "Cu", "Cu", "Cu", "Cu", "Cu", "Cu", "Cu", "Cu", "Cu", "Cu", "Cu", "Cu", "Cu", "Cu", "Cu", "Cu"], "cell": [[7.587539, 0.0, 0.0], [0.0, 7.587539, 0.0], [0.0, 2.402721, 19.598203]], "positions": [[5.675408, 9.377204, 15.16505], [6.937558, 3.895631, 15.775537], [5.668182, 6.072468, 16.310881], [6.932448, 8.182294, 16.941976], [5.679167, 2.676471, 17.571924], [6.942896, 4.781988, 18.141334], [5.693481, 6.891444, 18.724146], [6.956277, 8.997009, 19.339563], [0.630705, 1.124955, 0.332311], [1.895948, 3.219925, 0.929489], [0.630705, 5.312666, 1.531463], [1.89557, 7.436955, 2.096583], [0.630705, 1.952798, 2.722493], [1.893099, 4.040433, 3.330201], [0.630705, 6.171366, 3.862369], [1.89803, 0.707421, 4.485], [6.939825, 7.385365, 14.402967], [6.94815, 3.067748, 13.488426], [5.696445, 5.162429, 13.969304], [0.630705, 6.923498, 12.326269], [6.9469, 8.964355, 11.855972], [0.630705, 3.61087, 11.41999], [6.953976, 5.636394, 10.658132], [0.630705, 7.740852, 10.015005], [6.954587, 2.339983, 9.596699], [0.630705, 4.421152, 8.926483], [6.951241, 6.458596, 8.20622], [0.630705, 1.100505, 7.766012], [6.953394, 3.137557, 7.252795], [1.894649, 4.922825, 5.687119], [0.630705, 6.986169, 6.147247], [0.630705, 2.757806, 5.149544], [0.630705, 9.376789, 15.175082], [1.911391, 3.895631, 15.775537], [0.630705, 6.07476, 16.248759], [1.916501, 8.182294, 16.941976], [0.630705, 2.675938, 17.562857], [1.906053, 4.781988, 18.141334], [0.630705, 6.897871, 18.737554], [1.892671, 8.997009, 19.339563], [3.166031, 1.112913, 0.33422], [4.424474, 3.215397, 0.927642], [3.161348, 5.311911, 1.515488], [4.424474, 7.434732, 2.10996], [3.157558, 1.955991, 2.716214], [4.424474, 4.040996, 3.331494], [3.158218, 6.160739, 3.856927], [4.424474, 0.713134, 4.482757], [1.909123, 7.385365, 14.402967], [1.900798, 3.067748, 13.488426], [0.630705, 5.131276, 13.852827], [3.172676, 6.893043, 12.341189], [1.902048, 8.964355, 11.855972], [3.161013, 3.616404, 11.425823], [1.894973, 5.636394, 10.658132], [3.159955, 7.739715, 10.031047], [1.894362, 2.339983, 9.596699], [3.160682, 4.41425, 8.931317], [1.897707, 6.458596, 8.20622], [3.160905, 1.098242, 7.775803], [1.895555, 3.137557, 7.252795], [4.424474, 4.9208, 5.696006], [3.16422, 6.986556, 6.144529], [3.159992, 2.762455, 5.14745], [3.173541, 9.377204, 15.16505], [4.424474, 3.926832, 15.79995], [3.180767, 6.072468, 16.310881], [4.424474, 8.155172, 16.939986], [3.169782, 2.676471, 17.571924], [4.424474, 4.807247, 18.142552], [3.155467, 6.891444, 18.724146], [4.424474, 8.985553, 19.335892], [5.682918, 1.112913, 0.33422], [6.953001, 3.219925, 0.929489], [5.687601, 5.311911, 1.515488], [6.953379, 7.436955, 2.096583], [5.69139, 1.955991, 2.716214], [6.95585, 4.040433, 3.330201], [5.69073, 6.160739, 3.856927], [6.950918, 0.707421, 4.485], [4.424474, 7.327135, 14.458161], [4.424474, 3.108127, 13.500975], [3.152504, 5.162429, 13.969304], [5.676273, 6.893043, 12.341189], [4.424474, 8.962233, 11.897624], [5.687935, 3.616404, 11.425823], [4.424474, 5.634862, 10.6525], [5.688993, 7.739715, 10.031047], [4.424474, 2.332782, 9.622869], [5.688266, 4.41425, 8.931317], [4.424474, 6.461843, 8.217297], [5.688043, 1.098242, 7.775803], [4.424474, 3.129538, 7.258249], [6.954299, 4.922825, 5.687119], [5.684728, 6.986556, 6.144529], [5.688957, 2.762455, 5.14745]]}}, {"cell": "Σ9(221) tilt boundary with one Mo", "site": "in place of one Cu, 0.1 Å from site 5, with like sites only 2.53 Å apart, 12 neighbours at 2.54–2.91 Å and the next at 3.31, +0.9 µB", "energy_from_the_grain_eV": -0.094, "dft_version": "0.2.0", "k_mesh": [4, 4, 2], "energy_eV": -634926.9593083615, "stress_GPa": [[0.2624, -0.0, -0.0], [-0.0, -0.8244, -0.2721], [-0.0, -0.2721, -1.0486]], "total_site_moment_bohr_magnetons": 1.21, "start_made_by": "relaxation in the learned potential PET-OMat", "start_angstrom": {"symbols": ["Cu", "Cu", "Cu", "Cu", "Cu", "Cu", "Cu", "Cu", "Cu", "Cu", "Cu", "Cu", "Cu", "Cu", "Cu", "Cu", "Cu", "Cu", "Cu", "Cu", "Cu", "Cu", "Cu", "Cu", "Cu", "Cu", "Cu", "Cu", "Cu", "Cu", "Cu", "Cu", "Cu", "Cu", "Cu", "Cu", "Cu", "Cu", "Cu", "Cu", "Cu", "Cu", "Cu", "Cu", "Cu", "Cu", "Cu", "Cu", "Cu", "Cu", "Cu", "Cu", "Cu", "Cu", "Cu", "Cu", "Cu", "Cu", "Cu", "Cu", "Cu", "Cu", "Cu", "Cu", "Cu", "Cu", "Cu", "Cu", "Cu", "Cu", "Cu", "Cu", "Cu", "Cu", "Cu", "Cu", "Cu", "Cu", "Cu", "Cu", "Cu", "Cu", "Cu", "Cu", "Cu", "Cu", "Cu", "Cu", "Cu", "Cu", "Cu", "Cu", "Cu", "Cu", "Cu", "Mo"], "cell": [[7.587539, 0.0, 0.0], [0.0, 7.587539, 0.0], [0.0, 2.402721, 19.598203]], "positions": [[5.689064, 9.363873, 15.152488], [6.954026, 3.916782, 15.77755], [5.689064, 6.032137, 16.304313], [6.954492, 8.115589, 16.922649], [5.689064, 2.632243, 17.531651], [6.954482, 4.758025, 18.110735], [5.689064, 6.849448, 18.704436], [6.955427, 8.947429, 19.303264], [0.630346, 1.08331, 0.300807], [1.895295, 3.179006, 0.911713], [0.633047, 5.266443, 1.498687], [1.895295, 7.403533, 2.065936], [0.629001, 1.922115, 2.696168], [1.895295, 3.983345, 3.329241], [0.643108, 6.11797, 3.822727], [1.895295, 0.682246, 4.449523], [6.953025, 7.317061, 14.500969], [6.953801, 3.091572, 13.503913], [5.689064, 5.162053, 13.921344], [0.627749, 7.00269, 12.401418], [6.951211, 9.014159, 11.851603], [0.632232, 3.663125, 11.455572], [6.95518, 5.714917, 10.735977], [0.62899, 7.781426, 10.014661], [6.95689, 2.384686, 9.621288], [0.644293, 4.502139, 9.029919], [6.95273, 6.504045, 8.202141], [0.627036, 1.160184, 7.729899], [6.976822, 3.260612, 7.340309], [1.895295, 4.927744, 5.665499], [0.639636, 7.000559, 6.133523], [0.643951, 2.710126, 5.210438], [0.631157, 9.364827, 15.15573], [1.895295, 3.91676, 15.777206], [0.631117, 6.032204, 16.303171], [1.895295, 8.11619, 16.924481], [0.631031, 2.636272, 17.539139], [1.895295, 4.758427, 18.114194], [0.632291, 6.849699, 18.708115], [1.895295, 8.951836, 19.308316], [3.160243, 1.08331, 0.300807], [4.423268, 3.177897, 0.899246], [3.157542, 5.266443, 1.498687], [4.423636, 7.384915, 2.051135], [3.161589, 1.922115, 2.696168], [4.42733, 3.989815, 3.328185], [3.147481, 6.11797, 3.822727], [4.398062, 0.63016, 4.418372], [1.895295, 7.317596, 14.499024], [1.895295, 3.090082, 13.503319], [0.630928, 5.16367, 13.918124], [3.162841, 7.00269, 12.401418], [1.895295, 9.016883, 11.846238], [3.158358, 3.663125, 11.455572], [1.895295, 5.723185, 10.754315], [3.1616, 7.781426, 10.014661], [1.895295, 2.380115, 9.602367], [3.146296, 4.502139, 9.029919], [1.895295, 6.509523, 8.206697], [3.163553, 1.160184, 7.729899], [1.895295, 3.241718, 7.313674], [4.42312, 4.940306, 5.66923], [3.150953, 7.000559, 6.133523], [3.146639, 2.710126, 5.210438], [3.159433, 9.364827, 15.15573], [4.424102, 3.916782, 15.77755], [3.159472, 6.032204, 16.303171], [4.423636, 8.115589, 16.922649], [3.159558, 2.636272, 17.539139], [4.423646, 4.758025, 18.110735], [3.158298, 6.849699, 18.708115], [4.422701, 8.947429, 19.303264], [5.689064, 1.078032, 0.286283], [6.954861, 3.177897, 0.899246], [5.689064, 5.265514, 1.490013], [6.954492, 7.384915, 2.051135], [5.689064, 1.905721, 2.673399], [6.950799, 3.989815, 3.328185], [5.689064, 6.118404, 3.825936], [6.980066, 0.63016, 4.418372], [4.425104, 7.317061, 14.500969], [4.424328, 3.091572, 13.503913], [3.159661, 5.16367, 13.918124], [5.689064, 6.993309, 12.399067], [4.426917, 9.014159, 11.851603], [5.689064, 3.667481, 11.456556], [4.422948, 5.714917, 10.735977], [5.689064, 7.779489, 10.013208], [4.421239, 2.384686, 9.621288], [5.689064, 4.498841, 9.019401], [4.425398, 6.504045, 8.202141], [5.689064, 1.188035, 7.731044], [4.401307, 3.260612, 7.340309], [6.955008, 4.940306, 5.66923], [5.689064, 7.033672, 6.12929], [5.689064, 2.653191, 5.229332]]}, "relaxed_by_dft_angstrom": {"symbols": ["Cu", "Cu", "Cu", "Cu", "Cu", "Cu", "Cu", "Cu", "Cu", "Cu", "Cu", "Cu", "Cu", "Cu", "Cu", "Cu", "Cu", "Cu", "Cu", "Cu", "Cu", "Cu", "Cu", "Cu", "Cu", "Cu", "Cu", "Cu", "Cu", "Cu", "Cu", "Cu", "Cu", "Cu", "Cu", "Cu", "Cu", "Cu", "Cu", "Cu", "Cu", "Cu", "Cu", "Cu", "Cu", "Cu", "Cu", "Cu", "Cu", "Cu", "Cu", "Cu", "Cu", "Cu", "Cu", "Cu", "Cu", "Cu", "Cu", "Cu", "Cu", "Cu", "Cu", "Cu", "Cu", "Cu", "Cu", "Cu", "Cu", "Cu", "Cu", "Cu", "Cu", "Cu", "Cu", "Cu", "Cu", "Cu", "Cu", "Cu", "Cu", "Cu", "Cu", "Cu", "Cu", "Cu", "Cu", "Cu", "Cu", "Cu", "Cu", "Cu", "Cu", "Cu", "Cu", "Mo"], "cell": [[7.587539, 0.0, 0.0], [0.0, 7.587539, 0.0], [0.0, 2.402721, 19.598203]], "positions": [[5.689064, 9.366596, 15.150315], [6.953535, 3.916231, 15.778941], [5.689064, 6.031911, 16.306432], [6.957261, 8.119503, 16.920176], [5.689064, 2.628155, 17.525558], [6.953281, 4.757669, 18.112686], [5.689064, 6.851297, 18.69755], [6.955634, 8.947865, 19.302266], [0.632512, 1.079692, 0.303068], [1.895295, 3.17894, 0.914665], [0.635273, 5.267286, 1.494529], [1.895295, 7.402053, 2.070151], [0.625684, 1.918917, 2.696934], [1.895295, 3.98, 3.327967], [0.643184, 6.112105, 3.822611], [1.895295, 0.67615, 4.447784], [6.951623, 7.314275, 14.509586], [6.95661, 3.097556, 13.503857], [5.689064, 5.163569, 13.931663], [0.626734, 7.006084, 12.405217], [6.949683, 9.018846, 11.852303], [0.630621, 3.666916, 11.446628], [6.955798, 5.717713, 10.732759], [0.629039, 7.789139, 10.02523], [6.956926, 2.38852, 9.623088], [0.64535, 4.506262, 9.026412], [6.952567, 6.513719, 8.215868], [0.623652, 1.158201, 7.743044], [6.978678, 3.258532, 7.345675], [1.895295, 4.930482, 5.66256], [0.636702, 7.004063, 6.136854], [0.652716, 2.713952, 5.198159], [0.633588, 9.368508, 15.15464], [1.895295, 3.91772, 15.775021], [0.63119, 6.030915, 16.308863], [1.895295, 8.118188, 16.925307], [0.631544, 2.637901, 17.537525], [1.895295, 4.75827, 18.118111], [0.631048, 6.849717, 18.7079], [1.895295, 8.952098, 19.306273], [3.158077, 1.079692, 0.303068], [4.421989, 3.175597, 0.896492], [3.155316, 5.267286, 1.494529], [4.426086, 7.378535, 2.045829], [3.164905, 1.918917, 2.696934], [4.42737, 3.991563, 3.313789], [3.147405, 6.112105, 3.822611], [4.397712, 0.611342, 4.399023], [1.895295, 7.313828, 14.507588], [1.895295, 3.102091, 13.498369], [0.629146, 5.169546, 13.928626], [3.163856, 7.006084, 12.405217], [1.895295, 9.023511, 11.848267], [3.159969, 3.666916, 11.446628], [1.895295, 5.729602, 10.751075], [3.16155, 7.789139, 10.02523], [1.895295, 2.384145, 9.602724], [3.145239, 4.506262, 9.026412], [1.895295, 6.521177, 8.216581], [3.166938, 1.158201, 7.743044], [1.895295, 3.231188, 7.308267], [4.415377, 4.935033, 5.662439], [3.153887, 7.004063, 6.136854], [3.137873, 2.713952, 5.198159], [3.157002, 9.368508, 15.15464], [4.424593, 3.916231, 15.778941], [3.1594, 6.030915, 16.308863], [4.420867, 8.119503, 16.920176], [3.159045, 2.637901, 17.537525], [4.424847, 4.757669, 18.112686], [3.159541, 6.849717, 18.7079], [4.422494, 8.947865, 19.302266], [5.689064, 1.074667, 0.274959], [6.956139, 3.175597, 0.896492], [5.689064, 5.258558, 1.48324], [6.952042, 7.378535, 2.045829], [5.689064, 1.900046, 2.650213], [6.950758, 3.991563, 3.313789], [5.689064, 6.108788, 3.828247], [6.980417, 0.611342, 4.399023], [4.426505, 7.314275, 14.509586], [4.421519, 3.097556, 13.503857], [3.161443, 5.169546, 13.928626], [5.689064, 6.992516, 12.402292], [4.428445, 9.018846, 11.852303], [5.689064, 3.667763, 11.452273], [4.422331, 5.717713, 10.732759], [5.689064, 7.783513, 10.024649], [4.421203, 2.38852, 9.623088], [5.689064, 4.500767, 9.021753], [4.425561, 6.513719, 8.215868], [5.689064, 1.179357, 7.754558], [4.399451, 3.258532, 7.345675], [6.962752, 4.935033, 5.662439], [5.689064, 7.028221, 6.131152], [5.689064, 2.630518, 5.231232]]}}, {"cell": "clean Σ5(100) twist boundary", "dft_version": "0.2.0", "k_mesh": [4, 4, 2], "energy_eV": -663116.5369925527, "stress_GPa": [[1.9178, -0.0, -0.0], [-0.0, 1.9178, -0.0], [-0.0, -0.0, 0.3681]], "total_site_moment_bohr_magnetons": 0.0, "start_made_by": "relaxation in the learned potential PET-OMat", "start_angstrom": {"symbols": ["Cu", "Cu", "Cu", "Cu", "Cu", "Cu", "Cu", "Cu", "Cu", "Cu", "Cu", "Cu", "Cu", "Cu", "Cu", "Cu", "Cu", "Cu", "Cu", "Cu", "Cu", "Cu", "Cu", "Cu", "Cu", "Cu", "Cu", "Cu", "Cu", "Cu", "Cu", "Cu", "Cu", "Cu", "Cu", "Cu", "Cu", "Cu", "Cu", "Cu", "Cu", "Cu", "Cu", "Cu", "Cu", "Cu", "Cu", "Cu", "Cu", "Cu", "Cu", "Cu", "Cu", "Cu", "Cu", "Cu", "Cu", "Cu", "Cu", "Cu", "Cu", "Cu", "Cu", "Cu", "Cu", "Cu", "Cu", "Cu", "Cu", "Cu", "Cu", "Cu", "Cu", "Cu", "Cu", "Cu", "Cu", "Cu", "Cu", "Cu", "Cu", "Cu", "Cu", "Cu", "Cu", "Cu", "Cu", "Cu", "Cu", "Cu", "Cu", "Cu", "Cu", "Cu", "Cu", "Cu", "Cu", "Cu", "Cu", "Cu"], "cell": [[7.587539, -2.52918, 0.0], [2.52918, 7.587539, 0.0], [0.0, 0.0, 18.470154]], "positions": [[7.261656, 2.404228, 14.941692], [2.287667, 2.34322, 14.941692], [2.275986, 4.945088, 14.718425], [9.851844, 5.017777, 14.941692], [7.407034, -0.10159, 14.941692], [8.618643, 3.662441, 16.676034], [3.520868, 3.698556, 16.676034], [6.051698, 1.131611, 16.676034], [1.011396, 1.151319, 16.74681], [8.616992, 1.171027, 16.676034], [9.851674, 4.936952, 0.010568], [7.326209, -0.10142, 0.010568], [7.342481, 2.404058, 0.010568], [2.287837, 2.424045, 0.010568], [2.275986, 4.945088, 0.010568], [1.011396, 1.151319, 1.74448], [8.616992, 1.171027, 1.815255], [8.618643, 3.662441, 1.815255], [3.520868, 3.698556, 1.815255], [6.051698, 1.131611, 1.815255], [2.287667, 2.34322, 3.549598], [2.275986, 4.945088, 3.772865], [4.793484, 2.488598, 3.549598], [7.407034, -0.10159, 3.549598], [7.261656, 2.404228, 3.549598], [8.144241, 2.110033, 12.784675], [2.581862, 3.225805, 12.784675], [9.557648, 4.135192, 12.784675], [6.524449, 0.192605, 12.784675], [1.011396, 1.151319, 13.007942], [2.275986, 4.945088, 10.979556], [4.32593, 3.430202, 11.050332], [6.320052, 1.936674, 11.050332], [8.348638, 0.365964, 11.050332], [7.81358, 3.930795, 11.050332], [6.58921, 0.144246, 9.245645], [1.011396, 1.151319, 9.245645], [8.07948, 2.158392, 9.245645], [2.533503, 3.161043, 9.245645], [9.606008, 4.199954, 9.245645], [8.348638, 0.365964, 7.440958], [2.755221, 1.401616, 7.440958], [2.275986, 4.945088, 7.511734], [4.32593, 3.430202, 7.440958], [6.320052, 1.936674, 7.440958], [2.581862, 3.225805, 5.706615], [9.557648, 4.135192, 5.706615], [6.524449, 0.192605, 5.706615], [1.011396, 1.151319, 5.483348], [8.144241, 2.110033, 5.706615], [2.203297, -0.124952, 14.941692], [7.346026, 4.872399, 14.941692], [4.805165, -0.113271, 14.718425], [4.793484, 2.488598, 14.941692], [4.877854, 4.956769, 14.941692], [3.560284, 1.133261, 16.676034], [6.050047, -1.359803, 16.676034], [3.522518, 6.18997, 16.676034], [6.069755, 3.680498, 16.74681], [6.087813, 6.229386, 16.676034], [4.793315, 2.407773, 0.010568], [4.797029, 4.956939, 0.010568], [2.284122, -0.125121, 0.010568], [7.346196, 4.953224, 0.010568], [4.805165, -0.113271, 0.010568], [6.069755, 3.680498, 1.74448], [6.087813, 6.229386, 1.815255], [3.560284, 1.133261, 1.815255], [6.050047, -1.359803, 1.815255], [3.522518, 6.18997, 1.815255], [7.346026, 4.872399, 3.549598], [4.805165, -0.113271, 3.772865], [9.851844, 5.017777, 3.549598], [4.877854, 4.956769, 3.549598], [2.203297, -0.124952, 3.549598], [3.085882, -0.419147, 12.784675], [7.640221, 5.754985, 12.784675], [4.499289, 1.606012, 12.784675], [3.995269, 5.250964, 12.784675], [6.069755, 3.680498, 13.007942], [4.805165, -0.113271, 10.979556], [6.85511, -1.628157, 11.050332], [3.790872, 6.995033, 11.050332], [5.819459, 5.424323, 11.050332], [2.755221, 1.401616, 11.050332], [4.060031, 5.202605, 9.245645], [6.069755, 3.680498, 9.245645], [3.021121, -0.370788, 9.245645], [7.591862, 5.690223, 9.245645], [4.547649, 1.670774, 9.245645], [5.819459, 5.424323, 7.440958], [7.81358, 3.930795, 7.440958], [4.805165, -0.113271, 7.511734], [6.85511, -1.628157, 7.440958], [3.790872, 6.995033, 7.440958], [7.640221, 5.754985, 5.706615], [4.499289, 1.606012, 5.706615], [3.995269, 5.250964, 5.706615], [6.069755, 3.680498, 5.483348], [3.085882, -0.419147, 5.706615]]}, "relaxed_by_dft_angstrom": {"symbols": ["Cu", "Cu", "Cu", "Cu", "Cu", "Cu", "Cu", "Cu", "Cu", "Cu", "Cu", "Cu", "Cu", "Cu", "Cu", "Cu", "Cu", "Cu", "Cu", "Cu", "Cu", "Cu", "Cu", "Cu", "Cu", "Cu", "Cu", "Cu", "Cu", "Cu", "Cu", "Cu", "Cu", "Cu", "Cu", "Cu", "Cu", "Cu", "Cu", "Cu", "Cu", "Cu", "Cu", "Cu", "Cu", "Cu", "Cu", "Cu", "Cu", "Cu", "Cu", "Cu", "Cu", "Cu", "Cu", "Cu", "Cu", "Cu", "Cu", "Cu", "Cu", "Cu", "Cu", "Cu", "Cu", "Cu", "Cu", "Cu", "Cu", "Cu", "Cu", "Cu", "Cu", "Cu", "Cu", "Cu", "Cu", "Cu", "Cu", "Cu", "Cu", "Cu", "Cu", "Cu", "Cu", "Cu", "Cu", "Cu", "Cu", "Cu", "Cu", "Cu", "Cu", "Cu", "Cu", "Cu", "Cu", "Cu", "Cu", "Cu"], "cell": [[7.587539, -2.52918, 0.0], [2.52918, 7.587539, 0.0], [0.0, 0.0, 18.470154]], "positions": [[7.261656, 2.404228, 14.941692], [2.287667, 2.34322, 14.941692], [2.275986, 4.945088, 14.718425], [9.851844, 5.017777, 14.941692], [7.407034, -0.10159, 14.941692], [8.618643, 3.662441, 16.676035], [3.520868, 3.698556, 16.676035], [6.051698, 1.131611, 16.676035], [1.011396, 1.151319, 16.74681], [8.616992, 1.171027, 16.676035], [9.851674, 4.936952, 0.010568], [7.326209, -0.10142, 0.010568], [7.342481, 2.404058, 0.010568], [2.287836, 2.424045, 0.010568], [2.275986, 4.945088, 0.010568], [1.011396, 1.151319, 1.744479], [8.616992, 1.171027, 1.815255], [8.618643, 3.662441, 1.815255], [3.520868, 3.698556, 1.815255], [6.051698, 1.131611, 1.815255], [2.287667, 2.34322, 3.549598], [2.275986, 4.945088, 3.772865], [4.793484, 2.488598, 3.549598], [7.407034, -0.10159, 3.549598], [7.261656, 2.404228, 3.549598], [8.144241, 2.110032, 12.784675], [2.581862, 3.225805, 12.784675], [9.557649, 4.135192, 12.784675], [6.524449, 0.192605, 12.784675], [1.011396, 1.151319, 13.007942], [2.275986, 4.945088, 10.979556], [4.32593, 3.430202, 11.050332], [6.320052, 1.936674, 11.050332], [8.348638, 0.365964, 11.050332], [7.81358, 3.930795, 11.050332], [6.58921, 0.144246, 9.245645], [1.011396, 1.151319, 9.245645], [8.07948, 2.158392, 9.245645], [2.533503, 3.161043, 9.245645], [9.606008, 4.199954, 9.245645], [8.348638, 0.365964, 7.440958], [2.755221, 1.401616, 7.440958], [2.275986, 4.945088, 7.511733], [4.32593, 3.430202, 7.440958], [6.320052, 1.936674, 7.440958], [2.581862, 3.225805, 5.706615], [9.557649, 4.135192, 5.706615], [6.524449, 0.192605, 5.706615], [1.011396, 1.151319, 5.483348], [8.144241, 2.110032, 5.706615], [2.203297, -0.124952, 14.941692], [7.346026, 4.872399, 14.941692], [4.805165, -0.113271, 14.718425], [4.793484, 2.488598, 14.941692], [4.877854, 4.956769, 14.941692], [3.560283, 1.133261, 16.676035], [6.050047, -1.359803, 16.676035], [3.522518, 6.18997, 16.676035], [6.069755, 3.680498, 16.74681], [6.087813, 6.229386, 16.676035], [4.793315, 2.407773, 0.010568], [4.797029, 4.956939, 0.010568], [2.284122, -0.125122, 0.010568], [7.346196, 4.953224, 0.010568], [4.805165, -0.113271, 0.010568], [6.069755, 3.680498, 1.744479], [6.087813, 6.229386, 1.815255], [3.560283, 1.133261, 1.815255], [6.050047, -1.359803, 1.815255], [3.522518, 6.18997, 1.815255], [7.346026, 4.872399, 3.549598], [4.805165, -0.113271, 3.772865], [9.851844, 5.017777, 3.549598], [4.877854, 4.956769, 3.549598], [2.203297, -0.124952, 3.549598], [3.085882, -0.419147, 12.784675], [7.640221, 5.754985, 12.784675], [4.499289, 1.606012, 12.784675], [3.995269, 5.250964, 12.784675], [6.069755, 3.680498, 13.007942], [4.805165, -0.113271, 10.979556], [6.85511, -1.628158, 11.050332], [3.790872, 6.995033, 11.050332], [5.819459, 5.424323, 11.050332], [2.755221, 1.401616, 11.050332], [4.060031, 5.202605, 9.245645], [6.069755, 3.680498, 9.245645], [3.02112, -0.370788, 9.245645], [7.591862, 5.690223, 9.245645], [4.547648, 1.670774, 9.245645], [5.819459, 5.424323, 7.440958], [7.81358, 3.930795, 7.440958], [4.805165, -0.113271, 7.511733], [6.85511, -1.628158, 7.440958], [3.790872, 6.995033, 7.440958], [7.640221, 5.754985, 5.706615], [4.499289, 1.606012, 5.706615], [3.995269, 5.250964, 5.706615], [6.069755, 3.680498, 5.483348], [3.085882, -0.419147, 5.706615]]}}, {"cell": "Σ5(100) twist boundary with one Mo", "site": "in place of one Cu, 0.0 Å from site 2, 12 neighbours at 2.64–2.68 Å and the next at 3.49, +0.9 µB", "energy_from_the_grain_eV": -0.423, "dft_version": "0.2.0", "k_mesh": [4, 4, 2], "energy_eV": -661451.4358591235, "stress_GPa": [[1.3949, 0.0, -0.0], [0.0, 1.3949, -0.0], [-0.0, -0.0, -0.1859]], "total_site_moment_bohr_magnetons": 1.16, "start_made_by": "relaxation in the learned potential PET-OMat", "start_angstrom": {"symbols": ["Cu", "Cu", "Cu", "Cu", "Cu", "Cu", "Cu", "Cu", "Cu", "Cu", "Cu", "Cu", "Cu", "Cu", "Cu", "Cu", "Cu", "Cu", "Cu", "Cu", "Cu", "Mo", "Cu", "Cu", "Cu", "Cu", "Cu", "Cu", "Cu", "Cu", "Cu", "Cu", "Cu", "Cu", "Cu", "Cu", "Cu", "Cu", "Cu", "Cu", "Cu", "Cu", "Cu", "Cu", "Cu", "Cu", "Cu", "Cu", "Cu", "Cu", "Cu", "Cu", "Cu", "Cu", "Cu", "Cu", "Cu", "Cu", "Cu", "Cu", "Cu", "Cu", "Cu", "Cu", "Cu", "Cu", "Cu", "Cu", "Cu", "Cu", "Cu", "Cu", "Cu", "Cu", "Cu", "Cu", "Cu", "Cu", "Cu", "Cu", "Cu", "Cu", "Cu", "Cu", "Cu", "Cu", "Cu", "Cu", "Cu", "Cu", "Cu", "Cu", "Cu", "Cu", "Cu", "Cu", "Cu", "Cu", "Cu", "Cu"], "cell": [[7.587539, -2.52918, 0.0], [2.52918, 7.587539, 0.0], [0.0, 0.0, 18.470154]], "positions": [[7.262813, 2.407101, 14.942523], [2.288979, 2.347128, 14.942523], [2.276703, 4.948557, 14.723429], [9.851966, 5.020806, 14.942523], [7.411266, -0.098044, 14.939729], [8.61999, 3.666952, 16.677582], [3.520955, 3.700983, 16.677582], [6.052287, 1.132126, 16.666536], [1.012113, 1.154788, 16.741505], [8.616668, 1.175125, 16.677582], [9.854251, 4.94824, 0.000507], [7.321576, -0.097028, 0.000293], [7.335379, 2.409387, 0.000507], [2.286694, 2.419695, 0.000507], [2.276703, 4.948557, 0.006187], [1.012113, 1.154788, 1.741768], [8.606167, 1.170629, 1.798307], [8.615494, 3.677452, 1.798307], [3.525451, 3.690482, 1.798307], [6.037904, 1.14205, 1.812851], [2.276482, 2.312146, 3.556268], [2.276703, 4.948557, 3.773604], [4.757608, 2.493024, 3.559258], [7.408708, -0.061527, 3.559258], [7.22783, 2.419598, 3.556268], [8.14634, 2.113286, 12.789135], [2.582794, 3.230656, 12.789135], [9.55815, 4.137279, 12.789135], [6.524676, 0.197873, 12.788449], [1.012113, 1.154788, 13.011754], [2.276703, 4.948557, 10.98428], [4.324697, 3.434567, 11.057993], [6.321767, 1.94386, 11.060449], [8.350252, 0.371384, 11.057993], [7.816248, 3.933367, 11.057993], [6.589607, 0.15238, 9.265719], [1.012113, 1.154788, 9.260173], [8.083119, 2.161826, 9.25018], [2.534254, 3.167435, 9.25018], [9.606691, 4.2005, 9.25018], [8.346313, 0.363675, 7.457219], [2.761756, 1.398847, 7.466588], [2.276703, 4.948557, 7.506786], [4.332405, 3.430629, 7.457219], [6.314532, 1.934324, 7.466588], [2.582609, 3.204831, 5.727322], [9.558336, 4.163103, 5.727322], [6.521337, 0.184473, 5.723506], [1.012113, 1.154788, 5.502689], [8.120516, 2.113471, 5.727322], [2.200498, -0.121561, 14.939729], [7.346821, 4.872353, 14.939729], [4.805882, -0.109802, 14.715349], [4.794124, 2.495582, 14.939729], [4.878132, 4.960833, 14.942523], [3.563955, 1.136602, 16.666536], [6.04781, -1.356207, 16.666536], [3.524277, 6.192809, 16.677582], [6.070472, 3.683967, 16.741505], [6.088658, 6.235809, 16.666536], [4.793108, 2.405891, 0.000293], [4.805565, 4.958548, 0.000507], [2.290189, -0.122577, 0.000293], [7.347837, 4.962043, 0.000293], [4.805882, -0.109802, 0.00194], [6.070472, 3.683967, 1.741768], [6.103041, 6.225884, 1.812851], [3.55403, 1.12222, 1.812851], [6.057735, -1.341824, 1.812851], [3.534778, 6.197306, 1.798307], [7.383337, 4.874911, 3.559258], [4.805882, -0.109802, 3.776462], [9.864463, 5.055789, 3.556268], [4.913115, 4.948337, 3.556268], [2.203056, -0.158077, 3.559258], [3.087089, -0.417478, 12.788449], [7.642738, 5.758943, 12.788449], [4.498207, 1.608991, 12.788449], [3.994605, 5.254649, 12.789135], [6.070472, 3.683967, 13.011754], [4.805882, -0.109802, 10.989213], [6.859545, -1.625686, 11.060449], [3.790693, 6.996551, 11.057993], [5.819178, 5.424075, 11.060449], [2.75222, 1.406082, 11.060449], [4.057825, 5.206109, 9.25018], [6.070472, 3.683967, 9.260173], [3.022158, -0.371985, 9.265719], [7.597245, 5.694012, 9.265719], [4.5437, 1.673923, 9.265719], [5.826413, 5.433611, 7.466588], [7.80854, 3.937306, 7.457219], [4.805882, -0.109802, 7.53326], [6.850008, -1.618451, 7.466588], [3.794631, 7.00426, 7.457219], [7.629337, 5.762282, 5.723506], [4.511607, 1.605653, 5.723506], [4.020429, 5.254464, 5.727322], [6.070472, 3.683967, 5.502689], [3.090428, -0.404077, 5.723506]]}, "relaxed_by_dft_angstrom": {"symbols": ["Cu", "Cu", "Cu", "Cu", "Cu", "Cu", "Cu", "Cu", "Cu", "Cu", "Cu", "Cu", "Cu", "Cu", "Cu", "Cu", "Cu", "Cu", "Cu", "Cu", "Cu", "Mo", "Cu", "Cu", "Cu", "Cu", "Cu", "Cu", "Cu", "Cu", "Cu", "Cu", "Cu", "Cu", "Cu", "Cu", "Cu", "Cu", "Cu", "Cu", "Cu", "Cu", "Cu", "Cu", "Cu", "Cu", "Cu", "Cu", "Cu", "Cu", "Cu", "Cu", "Cu", "Cu", "Cu", "Cu", "Cu", "Cu", "Cu", "Cu", "Cu", "Cu", "Cu", "Cu", "Cu", "Cu", "Cu", "Cu", "Cu", "Cu", "Cu", "Cu", "Cu", "Cu", "Cu", "Cu", "Cu", "Cu", "Cu", "Cu", "Cu", "Cu", "Cu", "Cu", "Cu", "Cu", "Cu", "Cu", "Cu", "Cu", "Cu", "Cu", "Cu", "Cu", "Cu", "Cu", "Cu", "Cu", "Cu", "Cu"], "cell": [[7.587539, -2.52918, 0.0], [2.52918, 7.587539, 0.0], [0.0, 0.0, 18.470154]], "positions": [[7.263979, 2.407259, 14.943482], [2.288822, 2.348295, 14.943482], [2.276703, 4.948557, 14.722411], [9.852123, 5.01964, 14.943482], [7.40974, -0.098991, 14.938912], [8.619174, 3.666775, 16.675373], [3.521771, 3.70116, 16.675373], [6.052196, 1.132778, 16.665263], [1.012113, 1.154788, 16.742337], [8.616844, 1.174309, 16.675373], [9.85134, 4.946971, -0.001316], [7.320024, -0.097104, -0.003611], [7.336649, 2.406476, -0.001316], [2.289605, 2.420964, -0.001316], [2.276703, 4.948557, 0.003154], [1.012113, 1.154788, 1.736592], [8.607158, 1.167313, 1.790919], [8.612177, 3.676461, 1.790919], [3.528767, 3.691473, 1.790919], [6.037725, 1.143661, 1.811261], [2.2797, 2.302574, 3.558459], [2.276703, 4.948557, 3.795279], [4.754797, 2.495924, 3.555043], [7.411608, -0.058717, 3.555043], [7.218259, 2.41638, 3.558459], [8.144983, 2.113317, 12.788565], [2.582763, 3.229298, 12.788565], [9.558182, 4.138636, 12.788565], [6.525466, 0.196353, 12.787596], [1.012113, 1.154788, 13.010202], [2.276703, 4.948557, 10.984154], [4.323857, 3.436257, 11.057069], [6.318292, 1.943168, 11.061278], [8.351942, 0.372223, 11.057069], [7.817088, 3.931678, 11.057069], [6.589355, 0.157356, 9.266145], [1.012113, 1.154788, 9.262431], [8.081501, 2.160358, 9.252195], [2.535723, 3.165817, 9.252195], [9.605222, 4.202118, 9.252195], [8.34476, 0.364262, 7.460693], [2.761429, 1.390015, 7.469528], [2.276703, 4.948557, 7.512064], [4.331818, 3.429076, 7.460693], [6.3057, 1.934651, 7.469528], [2.572607, 3.195243, 5.74402], [9.568338, 4.172692, 5.74402], [6.522302, 0.194915, 5.717217], [1.012113, 1.154788, 5.505233], [8.110928, 2.123473, 5.74402], [2.202025, -0.120613, 14.938912], [7.345873, 4.873879, 14.938912], [4.805882, -0.109802, 14.718901], [4.795072, 2.494056, 14.938912], [4.876965, 4.960676, 14.943482], [3.563303, 1.136512, 16.665263], [6.048462, -1.356116, 16.665263], [3.5241, 6.193625, 16.675373], [6.070472, 3.683967, 16.742337], [6.088748, 6.235157, 16.665263], [4.793184, 2.40434, -0.003611], [4.804296, 4.961459, -0.001316], [2.29174, -0.1225, -0.003611], [7.34776, 4.963595, -0.003611], [4.805882, -0.109802, 0.001538], [6.070472, 3.683967, 1.736592], [6.10322, 6.224273, 1.811261], [3.552419, 1.12204, 1.811261], [6.059346, -1.341645, 1.811261], [3.533787, 6.200622, 1.790919], [7.386147, 4.872011, 3.555043], [4.805882, -0.109802, 3.772396], [9.861245, 5.06536, 3.558459], [4.922686, 4.951554, 3.558459], [2.200156, -0.160887, 3.555043], [3.086299, -0.415958, 12.787596], [7.641218, 5.758153, 12.787596], [4.499727, 1.609782, 12.787596], [3.995962, 5.254617, 12.788565], [6.070472, 3.683967, 13.010202], [4.805882, -0.109802, 10.983668], [6.858852, -1.622212, 11.061278], [3.789003, 6.995712, 11.057069], [5.822653, 5.424767, 11.061278], [2.752912, 1.402608, 11.061278], [4.059443, 5.207577, 9.252195], [6.070472, 3.683967, 9.262431], [3.022409, -0.376961, 9.266145], [7.602221, 5.694264, 9.266145], [4.538724, 1.673671, 9.266145], [5.835245, 5.433283, 7.469528], [7.809126, 3.938859, 7.460693], [4.805882, -0.109802, 7.528422], [6.850336, -1.60962, 7.469528], [3.796185, 7.003673, 7.460693], [7.63978, 5.761317, 5.717217], [4.501165, 1.606618, 5.717217], [4.030017, 5.244462, 5.74402], [6.070472, 3.683967, 5.505233], [3.089463, -0.414519, 5.717217]]}}, {"cell": "Σ5(100) twist boundary with one Mo", "site": "in place of one Cu, 0.1 Å from site 3, with like sites only 2.49 Å apart, 12 neighbours at 2.53–2.65 Å and the next at 3.49", "energy_from_the_grain_eV": -0.256, "dft_version": "0.2.0", "k_mesh": [4, 4, 2], "energy_eV": -661451.266235619, "stress_GPa": [[1.2648, -0.0249, 0.2372], [-0.0249, 1.2425, -0.021], [0.2372, -0.021, -0.3237]], "total_site_moment_bohr_magnetons": 0.0, "start_made_by": "relaxation in the learned potential PET-OMat", "start_angstrom": {"symbols": ["Cu", "Cu", "Cu", "Cu", "Cu", "Cu", "Cu", "Cu", "Cu", "Cu", "Cu", "Cu", "Cu", "Cu", "Cu", "Cu", "Cu", "Cu", "Cu", "Cu", "Cu", "Cu", "Cu", "Cu", "Cu", "Cu", "Cu", "Cu", "Cu", "Cu", "Cu", "Cu", "Cu", "Cu", "Cu", "Cu", "Cu", "Cu", "Cu", "Cu", "Cu", "Cu", "Cu", "Cu", "Cu", "Cu", "Cu", "Cu", "Cu", "Cu", "Cu", "Cu", "Cu", "Cu", "Cu", "Mo", "Cu", "Cu", "Cu", "Cu", "Cu", "Cu", "Cu", "Cu", "Cu", "Cu", "Cu", "Cu", "Cu", "Cu", "Cu", "Cu", "Cu", "Cu", "Cu", "Cu", "Cu", "Cu", "Cu", "Cu", "Cu", "Cu", "Cu", "Cu", "Cu", "Cu", "Cu", "Cu", "Cu", "Cu", "Cu", "Cu", "Cu", "Cu", "Cu", "Cu", "Cu", "Cu", "Cu", "Cu"], "cell": [[7.587539, -2.52918, 0.0], [2.52918, 7.587539, 0.0], [0.0, 0.0, 18.470154]], "positions": [[7.223844, 2.391298, 14.91815], [2.176474, 2.383135, 14.909529], [2.262134, 4.977129, 14.716314], [9.752058, 5.035259, 14.92529], [7.327654, -0.10903, 14.954705], [8.560526, 3.661765, 16.67499], [3.468508, 3.720987, 16.680981], [6.035969, 1.131895, 16.68511], [0.916516, 1.151425, 16.74433], [8.575382, 1.17859, 16.681844], [9.782099, 4.9359, 0.027844], [7.272882, -0.105506, 0.033987], [7.302281, 2.397893, 0.030581], [2.223032, 2.427856, 0.035428], [2.224571, 4.953323, 0.025531], [0.956691, 1.140523, 1.766477], [8.564726, 1.175372, 1.841523], [8.567239, 3.654531, 1.844016], [3.468083, 3.696962, 1.830324], [6.005053, 1.126556, 1.839203], [2.231109, 2.346395, 3.556115], [2.249686, 4.948574, 3.791414], [4.73278, 2.488042, 3.567321], [7.360063, -0.121762, 3.549987], [7.207472, 2.386003, 3.591936], [8.204905, 2.111905, 12.791005], [2.667526, 3.236448, 12.78052], [9.640648, 4.134221, 12.764313], [6.58247, 0.20219, 12.762233], [1.027528, 1.169189, 12.982629], [2.334389, 4.950017, 10.973338], [4.389232, 3.446074, 11.036447], [6.386687, 1.949337, 11.038545], [8.412958, 0.377544, 11.048027], [7.877176, 3.937319, 11.052129], [6.647198, 0.154834, 9.246772], [1.070017, 1.165284, 9.244173], [8.137997, 2.167825, 9.244633], [2.590934, 3.170553, 9.24302], [9.663023, 4.207938, 9.244335], [8.404956, 0.377386, 7.440113], [2.80808, 1.414956, 7.441557], [2.329947, 4.949306, 7.517079], [4.378138, 3.444176, 7.449998], [6.375575, 1.950194, 7.453614], [2.646666, 3.231944, 5.697047], [9.620283, 4.142125, 5.736161], [6.572501, 0.212334, 5.720532], [1.03502, 1.164877, 5.496974], [8.191542, 2.125706, 5.716203], [2.113146, -0.15627, 14.887535], [7.267889, 4.867043, 14.944394], [4.771774, -0.110423, 14.707584], [4.735018, 2.51051, 14.89976], [4.82256, 4.942153, 14.951764], [3.492746, 1.122743, 16.651023], [5.964851, -1.364494, 16.69198], [3.457963, 6.210606, 16.681994], [6.017622, 3.644795, 16.751246], [6.01243, 6.178343, 16.688968], [4.751073, 2.407472, 0.042193], [4.741839, 4.943828, 0.032437], [2.210351, -0.14348, 0.041539], [7.284238, 4.930871, 0.028994], [4.757734, -0.132463, 0.040916], [6.029743, 3.669805, 1.774406], [6.034886, 6.221662, 1.837594], [3.507369, 1.125265, 1.83706], [5.998521, -1.375494, 1.836351], [3.464652, 6.185112, 1.842646], [7.29458, 4.872162, 3.567354], [4.781222, -0.107666, 3.782158], [9.799958, 5.012283, 3.57575], [4.831806, 4.940569, 3.551042], [2.156889, -0.13887, 3.5805], [3.144313, -0.398564, 12.774229], [7.722729, 5.751633, 12.801936], [4.582174, 1.613673, 12.746171], [4.062224, 5.269126, 12.767631], [6.11258, 3.698472, 12.987148], [4.864356, -0.112492, 10.976106], [6.90989, -1.621951, 11.036166], [3.85446, 7.008744, 11.039649], [5.888997, 5.439181, 11.049266], [2.813934, 1.415145, 11.045049], [4.119866, 5.215928, 9.247015], [6.130515, 3.695591, 9.245952], [3.080804, -0.358497, 9.243829], [7.649304, 5.69802, 9.244138], [4.604558, 1.680181, 9.245544], [5.876476, 5.437911, 7.439986], [7.865317, 3.943183, 7.44244], [4.859178, -0.107298, 7.51683], [6.907367, -1.615003, 7.449613], [3.847778, 7.009122, 7.452801], [7.70487, 5.765815, 5.70061], [4.563386, 1.612834, 5.731621], [4.041415, 5.271127, 5.721324], [6.09007, 3.695515, 5.499179], [3.13219, -0.400685, 5.712217]]}, "relaxed_by_dft_angstrom": {"symbols": ["Cu", "Cu", "Cu", "Cu", "Cu", "Cu", "Cu", "Cu", "Cu", "Cu", "Cu", "Cu", "Cu", "Cu", "Cu", "Cu", "Cu", "Cu", "Cu", "Cu", "Cu", "Cu", "Cu", "Cu", "Cu", "Cu", "Cu", "Cu", "Cu", "Cu", "Cu", "Cu", "Cu", "Cu", "Cu", "Cu", "Cu", "Cu", "Cu", "Cu", "Cu", "Cu", "Cu", "Cu", "Cu", "Cu", "Cu", "Cu", "Cu", "Cu", "Cu", "Cu", "Cu", "Cu", "Cu", "Mo", "Cu", "Cu", "Cu", "Cu", "Cu", "Cu", "Cu", "Cu", "Cu", "Cu", "Cu", "Cu", "Cu", "Cu", "Cu", "Cu", "Cu", "Cu", "Cu", "Cu", "Cu", "Cu", "Cu", "Cu", "Cu", "Cu", "Cu", "Cu", "Cu", "Cu", "Cu", "Cu", "Cu", "Cu", "Cu", "Cu", "Cu", "Cu", "Cu", "Cu", "Cu", "Cu", "Cu", "Cu"], "cell": [[7.587539, -2.52918, 0.0], [2.52918, 7.587539, 0.0], [0.0, 0.0, 18.470154]], "positions": [[7.221802, 2.394848, 14.918702], [2.172837, 2.389202, 14.911203], [2.25421, 4.97455, 14.721563], [9.754329, 5.033511, 14.929052], [7.330953, -0.106793, 14.952842], [8.55699, 3.662666, 16.675662], [3.472697, 3.72548, 16.68406], [6.046078, 1.130709, 16.688212], [0.912866, 1.153833, 16.746237], [8.581289, 1.178985, 16.684748], [9.784011, 4.937579, 0.023488], [7.275868, -0.102763, 0.034807], [7.300758, 2.398131, 0.029691], [2.222703, 2.430075, 0.03912], [2.225731, 4.951901, 0.025075], [0.959221, 1.141723, 1.762599], [8.564362, 1.177573, 1.84358], [8.566213, 3.65765, 1.837298], [3.472232, 3.696998, 1.828755], [6.007624, 1.128354, 1.839664], [2.23661, 2.348587, 3.55519], [2.246668, 4.945483, 3.789578], [4.736556, 2.485917, 3.568541], [7.361859, -0.118765, 3.55024], [7.211643, 2.392722, 3.588569], [8.203831, 2.1129, 12.788242], [2.671102, 3.234207, 12.782113], [9.638125, 4.136885, 12.765991], [6.584198, 0.19961, 12.760902], [1.032614, 1.17037, 12.987609], [2.333005, 4.948762, 10.970785], [4.387698, 3.448086, 11.035084], [6.381843, 1.948651, 11.040213], [8.415548, 0.375803, 11.048518], [7.877434, 3.935215, 11.048211], [6.647695, 0.156426, 9.247995], [1.069679, 1.165144, 9.242587], [8.134627, 2.163943, 9.248138], [2.590834, 3.169292, 9.241083], [9.661245, 4.209451, 9.24754], [8.403504, 0.376451, 7.439522], [2.807673, 1.412946, 7.442315], [2.325207, 4.950057, 7.520336], [4.375637, 3.447073, 7.450044], [6.371866, 1.950083, 7.454442], [2.64133, 3.22987, 5.699864], [9.615413, 4.143106, 5.73294], [6.56917, 0.210927, 5.719907], [1.035098, 1.163831, 5.492717], [8.185637, 2.123259, 5.715964], [2.110764, -0.161906, 14.88143], [7.266869, 4.871536, 14.943441], [4.781939, -0.118414, 14.696628], [4.736645, 2.513398, 14.894692], [4.817978, 4.940756, 14.948519], [3.496425, 1.114424, 16.655487], [5.959043, -1.359449, 16.690735], [3.45875, 6.215555, 16.684337], [6.014752, 3.639513, 16.752251], [6.007996, 6.165207, 16.692235], [4.754678, 2.409705, 0.049276], [4.742306, 4.943576, 0.035028], [2.209976, -0.151705, 0.04914], [7.286314, 4.933832, 0.026183], [4.764995, -0.13687, 0.048569], [6.033802, 3.674404, 1.777097], [6.039015, 6.218817, 1.836568], [3.508213, 1.126721, 1.831612], [6.008367, -1.377343, 1.837988], [3.462596, 6.181912, 1.846858], [7.301924, 4.878318, 3.568943], [4.780545, -0.107706, 3.780612], [9.80941, 5.009668, 3.5731], [4.833934, 4.942845, 3.553548], [2.166942, -0.133916, 3.574596], [3.143255, -0.395979, 12.773719], [7.721259, 5.749724, 12.794603], [4.579592, 1.608329, 12.747807], [4.056051, 5.274855, 12.766485], [6.10836, 3.698385, 12.982817], [4.864113, -0.113527, 10.970687], [6.911567, -1.619528, 11.034548], [3.852881, 7.011265, 11.039699], [5.887338, 5.441152, 11.048133], [2.816872, 1.414155, 11.03943], [4.118107, 5.218689, 9.247609], [6.129685, 3.696143, 9.246597], [3.078146, -0.360798, 9.243217], [7.650039, 5.694554, 9.242623], [4.602856, 1.682231, 9.243951], [5.873849, 5.438237, 7.440774], [7.866948, 3.939112, 7.444595], [4.857002, -0.10812, 7.520676], [6.9062, -1.613681, 7.450454], [3.843452, 7.008748, 7.451981], [7.699628, 5.764312, 5.707771], [4.560732, 1.612909, 5.733437], [4.035034, 5.27021, 5.721416], [6.091153, 3.696567, 5.502315], [3.127417, -0.401757, 5.712205]]}}, {"cell": "Σ5(100) twist boundary with one Mo", "site": "in place of one Cu, 0.0 Å from site 4, 12 neighbours at 2.57–2.59 Å and the next at 3.50", "energy_from_the_grain_eV": -0.162, "dft_version": "0.2.0", "k_mesh": [4, 4, 2], "energy_eV": -661451.1654430135, "stress_GPa": [[1.2666, 0.0, -0.0], [0.0, 1.2666, -0.0], [-0.0, -0.0, -0.5136]], "total_site_moment_bohr_magnetons": 0.0, "start_made_by": "relaxation in the learned potential PET-OMat", "start_angstrom": {"symbols": ["Cu", "Cu", "Cu", "Cu", "Cu", "Cu", "Cu", "Cu", "Cu", "Cu", "Cu", "Cu", "Cu", "Cu", "Cu", "Cu", "Cu", "Cu", "Cu", "Cu", "Cu", "Cu", "Cu", "Cu", "Cu", "Cu", "Cu", "Cu", "Cu", "Cu", "Cu", "Cu", "Cu", "Cu", "Cu", "Cu", "Cu", "Cu", "Cu", "Cu", "Cu", "Cu", "Cu", "Cu", "Cu", "Cu", "Cu", "Cu", "Cu", "Cu", "Cu", "Cu", "Cu", "Cu", "Cu", "Cu", "Cu", "Cu", "Cu", "Cu", "Cu", "Cu", "Cu", "Cu", "Cu", "Cu", "Cu", "Cu", "Cu", "Cu", "Cu", "Cu", "Cu", "Cu", "Cu", "Cu", "Cu", "Cu", "Cu", "Cu", "Cu", "Cu", "Cu", "Cu", "Cu", "Cu", "Cu", "Cu", "Cu", "Cu", "Cu", "Cu", "Mo", "Cu", "Cu", "Cu", "Cu", "Cu", "Cu", "Cu"], "cell": [[7.587539, -2.52918, 0.0], [2.52918, 7.587539, 0.0], [0.0, 0.0, 18.470154]], "positions": [[7.258266, 2.410939, 14.954699], [2.285141, 2.342582, 14.954699], [2.276703, 4.948557, 14.733458], [9.855804, 5.025353, 14.954699], [7.407118, -0.094223, 14.950528], [8.619579, 3.66604, 16.67922], [3.521366, 3.701895, 16.67922], [6.050325, 1.135313, 16.679672], [1.012113, 1.154788, 16.752028], [8.61758, 1.174714, 16.67922], [9.850198, 4.939708, 0.008017], [7.326419, -0.097494, 0.006393], [7.343912, 2.405333, 0.008017], [2.290747, 2.428227, 0.008017], [2.276703, 4.948557, 0.003189], [1.012113, 1.154788, 1.726129], [8.625419, 1.174918, 1.805236], [8.619782, 3.6582, 1.805236], [3.521163, 3.709734, 1.805236], [6.058882, 1.130921, 1.807003], [2.308464, 2.357007, 3.546468], [2.276703, 4.948557, 3.772923], [4.814903, 2.509318, 3.512334], [7.425003, -0.118823, 3.512334], [7.272692, 2.387616, 3.546468], [8.148216, 2.106326, 12.810932], [2.589754, 3.232531, 12.810932], [9.551191, 4.135403, 12.810932], [6.52122, 0.200873, 12.798356], [1.012113, 1.154788, 13.029695], [2.276703, 4.948557, 11.0032], [4.320705, 3.440769, 11.083107], [6.322335, 1.951397, 11.079067], [8.356454, 0.375375, 11.083107], [7.82024, 3.927165, 11.083107], [6.610849, 0.160125, 9.287577], [1.012113, 1.154788, 9.26697], [8.08046, 2.183367, 9.267028], [2.512713, 3.164775, 9.267028], [9.628232, 4.20316, 9.267028], [8.316924, 0.404492, 7.453671], [2.708722, 1.404262, 7.439635], [2.276703, 4.948557, 7.53537], [4.291588, 3.401239, 7.453671], [6.319947, 1.987358, 7.439635], [2.508666, 3.230948, 5.720864], [9.632278, 4.136986, 5.720864], [6.548954, 0.266324, 5.655605], [1.012113, 1.154788, 5.467387], [8.146633, 2.187414, 5.720864], [2.204647, -0.125382, 14.950528], [7.350642, 4.876501, 14.950528], [4.805882, -0.109802, 14.726803], [4.790303, 2.491433, 14.950528], [4.882679, 4.956996, 14.954699], [3.560767, 1.13464, 16.679672], [6.050998, -1.354245, 16.679672], [3.523365, 6.19322, 16.67922], [6.070472, 3.683967, 16.752028], [6.09062, 6.232621, 16.679672], [4.793574, 2.410735, 0.006393], [4.797033, 4.962601, 0.008017], [2.285346, -0.12211, 0.006393], [7.347371, 4.9572, 0.006393], [4.805882, -0.109802, 0.010575], [6.070472, 3.683967, 1.726129], [6.082063, 6.237014, 1.807003], [3.56516, 1.143197, 1.807003], [6.046605, -1.362801, 1.807003], [3.515526, 6.193017, 1.805236], [7.326042, 4.858616, 3.512334], [4.805882, -0.109802, 3.747488], [9.832481, 5.010927, 3.546468], [4.868253, 4.980318, 3.546468], [2.186762, -0.100782, 3.512334], [3.090545, -0.420477, 12.798356], [7.645738, 5.762399, 12.798356], [4.495207, 1.605535, 12.798356], [3.992729, 5.261608, 12.810932], [6.070472, 3.683967, 13.029695], [4.805882, -0.109802, 10.994491], [6.867082, -1.626254, 11.079067], [3.784491, 6.992559, 11.083107], [5.81861, 5.416537, 11.079067], [2.744683, 1.40665, 11.079067], [4.060485, 5.184567, 9.267028], [6.070472, 3.683967, 9.26697], [3.000916, -0.379729, 9.287577], [7.604989, 5.67277, 9.287577], [4.535956, 1.695164, 9.287577], [5.820998, 5.380576, 7.439635], [7.849357, 3.966695, 7.453671], [4.805882, -0.109802, 7.49437], [6.903043, -1.623866, 7.439635], [3.824021, 6.963443, 7.453671], [7.711188, 5.734665, 5.655605], [4.429757, 1.63327, 5.655605], [3.994312, 5.180521, 5.720864], [6.070472, 3.683967, 5.467387], [3.062811, -0.485928, 5.655605]]}, "relaxed_by_dft_angstrom": {"symbols": ["Cu", "Cu", "Cu", "Cu", "Cu", "Cu", "Cu", "Cu", "Cu", "Cu", "Cu", "Cu", "Cu", "Cu", "Cu", "Cu", "Cu", "Cu", "Cu", "Cu", "Cu", "Cu", "Cu", "Cu", "Cu", "Cu", "Cu", "Cu", "Cu", "Cu", "Cu", "Cu", "Cu", "Cu", "Cu", "Cu", "Cu", "Cu", "Cu", "Cu", "Cu", "Cu", "Cu", "Cu", "Cu", "Cu", "Cu", "Cu", "Cu", "Cu", "Cu", "Cu", "Cu", "Cu", "Cu", "Cu", "Cu", "Cu", "Cu", "Cu", "Cu", "Cu", "Cu", "Cu", "Cu", "Cu", "Cu", "Cu", "Cu", "Cu", "Cu", "Cu", "Cu", "Cu", "Cu", "Cu", "Cu", "Cu", "Cu", "Cu", "Cu", "Cu", "Cu", "Cu", "Cu", "Cu", "Cu", "Cu", "Cu", "Cu", "Cu", "Cu", "Mo", "Cu", "Cu", "Cu", "Cu", "Cu", "Cu", "Cu"], "cell": [[7.587539, -2.52918, 0.0], [2.52918, 7.587539, 0.0], [0.0, 0.0, 18.470154]], "positions": [[7.262169, 2.411495, 14.95354], [2.284585, 2.346484, 14.95354], [2.276703, 4.948557, 14.724436], [9.85636, 5.02145, 14.95354], [7.406743, -0.096292, 14.952763], [8.620136, 3.665127, 16.678548], [3.520809, 3.702807, 16.678548], [6.050265, 1.137625, 16.679912], [1.012113, 1.154788, 16.754113], [8.618492, 1.175271, 16.678548], [9.849964, 4.938397, 0.005481], [7.326142, -0.09469, 0.006072], [7.345223, 2.4051, 0.005481], [2.29098, 2.429538, 0.005481], [2.276703, 4.948557, 0.007922], [1.012113, 1.154788, 1.720158], [8.625484, 1.174253, 1.803796], [8.619118, 3.658135, 1.803796], [3.521827, 3.709799, 1.803796], [6.058134, 1.132506, 1.804909], [2.31009, 2.360679, 3.547847], [2.276703, 4.948557, 3.780742], [4.819392, 2.510415, 3.508505], [7.4261, -0.123312, 3.508505], [7.276364, 2.385991, 3.547847], [8.146959, 2.10367, 12.808487], [2.592411, 3.231275, 12.808487], [9.548534, 4.13666, 12.808487], [6.52185, 0.199629, 12.801381], [1.012113, 1.154788, 13.026371], [2.276703, 4.948557, 10.998121], [4.322459, 3.446457, 11.084836], [6.318802, 1.946727, 11.07822], [8.362142, 0.373622, 11.084836], [7.818486, 3.921478, 11.084836], [6.615181, 0.15811, 9.292883], [1.012113, 1.154788, 9.268017], [8.078337, 2.178447, 9.265953], [2.517633, 3.162653, 9.265953], [9.623312, 4.205282, 9.265953], [8.31187, 0.405505, 7.455214], [2.704383, 1.407625, 7.442669], [2.276703, 4.948557, 7.537798], [4.290576, 3.396186, 7.455214], [6.323309, 1.991697, 7.442669], [2.510035, 3.230595, 5.724321], [9.63091, 4.137339, 5.724321], [6.556039, 0.267843, 5.648517], [1.012113, 1.154788, 5.47119], [8.14628, 2.186045, 5.724321], [2.205022, -0.123312, 14.952763], [7.348572, 4.876876, 14.952763], [4.805882, -0.109802, 14.733113], [4.792373, 2.491058, 14.952763], [4.878776, 4.956439, 14.95354], [3.558455, 1.13458, 16.679912], [6.05331, -1.354184, 16.679912], [3.522453, 6.192664, 16.678548], [6.070472, 3.683967, 16.754113], [6.09068, 6.230309, 16.679912], [4.79077, 2.410457, 0.006072], [4.795722, 4.962835, 0.005481], [2.285623, -0.124914, 0.006072], [7.350174, 4.957478, 0.006072], [4.805882, -0.109802, 0.008051], [6.070472, 3.683967, 1.720158], [6.082811, 6.235428, 1.804909], [3.563574, 1.142449, 1.804909], [6.048191, -1.362054, 1.804909], [3.515461, 6.193681, 1.803796], [7.321553, 4.85752, 3.508505], [4.805882, -0.109802, 3.75821], [9.830855, 5.007255, 3.547847], [4.864581, 4.981944, 3.547847], [2.185665, -0.096293, 3.508505], [3.089915, -0.419234, 12.801381], [7.644494, 5.761769, 12.801381], [4.496451, 1.606165, 12.801381], [3.993986, 5.264265, 12.808487], [6.070472, 3.683967, 13.026371], [4.805882, -0.109802, 10.99283], [6.862411, -1.622722, 11.07822], [3.778803, 6.994313, 11.084836], [5.822143, 5.421208, 11.07822], [2.749354, 1.403117, 11.07822], [4.062608, 5.189487, 9.265953], [6.070472, 3.683967, 9.268017], [2.996584, -0.377714, 9.292883], [7.602975, 5.668439, 9.292883], [4.53797, 1.699496, 9.292883], [5.817636, 5.376237, 7.442669], [7.850369, 3.971749, 7.455214], [4.805882, -0.109802, 7.491595], [6.907382, -1.627229, 7.442669], [3.829074, 6.96243, 7.455214], [7.712708, 5.72758, 5.648517], [4.428237, 1.640354, 5.648517], [3.994665, 5.18189, 5.724321], [6.070472, 3.683967, 5.47119], [3.055726, -0.487448, 5.648517]]}}], "run_times": ["r²SCAN equation of state in the DFT code (1 atoms): 16 s on 16 vCPUs (Intel Xeon).", "vibrations with the learned potential PET-OMat (108 atoms): 66 s on 16 vCPUs (Intel Xeon).", "search for sites, and vibrations, with the learned potential PET-OMat, 4 runs (88 to 108 atoms): 152 to 217 s each on 16 vCPUs (AMD EPYC).", "r²SCAN relaxation, 7 runs (88 to 108 atoms): 35 to 1,761 s each on 16 vCPUs (AMD EPYC, Intel Xeon).", "search for the boundary's structure with the learned potential PET-OMat, 3 runs (88 to 100 atoms): 44 to 54 s each on 16 vCPUs (Intel Xeon).", "r²SCAN relaxation, 7 runs (88 to 100 atoms): 504 to 5,924 s each on 60 vCPUs (AMD EPYC, Intel Xeon)."]}